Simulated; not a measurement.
{"material": "Rh in Co at 700 K", "family": "solutes at the grain boundaries of liners, plugs and other chip metals", "design": {"metal": "Co", "solute": "Rh", "kelvin": 700}, "subject": "A solute's segregation to high-angle grain boundaries of a metal", "method": "The DFT code: r²SCAN with PAW at 420 eV and Gaussian smearing of 0.2 eV, extrapolated to none, with spin where the host is Co, and a starting spin on solutes that may keep one. One solute lies in a crystal of 96 to 128 atoms, or at one of three high-angle boundaries in a periodic bicrystal of 80 to 112. The learned potential PET-OMat (or PET-MAD, for Ti, and for O and F in Co, Mo and W) picks up to four sites at each, and DFT relaxes them. The boundaries' widths, the harmonic vibrations and the thermal expansion come from such a potential. White and Coghlan's isotherm combines the sites. Each energy is corrected, from DFT's stress, for the strain that the cell would release if the grain could swell or the boundary widen. The boundary's stiffness is the potential's.", "check_against_measurements": {"summary": "No usable free energy of one solute was found measured in any of these metals, so the checks are on others. On fourteen pairs in Cu, Ni, Al, Pt and Nb, the change between two solutes was 0.28 eV off, against 0.46 for predicting no change, and on ten in Fe it was 0.55 against 0.35, mostly since P and S were 1.1 and 0.7 eV too strong, with nearly every large change in the right direction. The measured values were about 0.6 of ours, so the error grows with the strength. Four pairs in hcp metals were checked, which is too few for a verdict. Ca and Y in Mg (−0.37 and −0.25 eV) were near the −0.32 and −0.27 that we derived from single boundaries' profiles (Mouhib 2024, whose own value from the peak is about −0.16, and Robson 2016). Co and Cr in Zr were too strong by 1.2 and 0.5 eV, against tracer diffusion's −0.07 and 0 (Corvalán Moya 2007), and the cause is unchecked. In an as-grown Ru film, which needn't be at equilibrium, one impurity that segregates in our calculation wasn't enriched at the boundaries (Wang and co-workers). Nothing checks the deepest site or the added volume, and the clean boundaries' energies, which the reports print, failed a check against hot metals, by threefold in W and Mo.", "properties": {"free energy of segregation to the boundaries": {"bar": "unchecked", "least_change_taken_as_resolved": "0.7 eV"}}, "failed": {"a clean boundary's energy": "an error in a change of 0.60 in the logarithm, against a bar of 0.30 and 0.50 for predicting no change"}}, "limits": "Three ordered boundaries stand for a polycrystal's. The sites fill independently, so solutes neither attract nor repel one another, beyond their own images 5 to 10 Å away. Whether the solute would dissolve or precipitate isn't tested. A site is set aside if the boundary rebuilds around it and stays so without the solute. In the small cell one grain can slide about 1 Å towards a solute. Such sites are kept, and their number is rough. A solute with no preference comes out near −0.05 eV, since the sites that are counted can make several monolayers. The boundaries in Ti, hcp Co and Au include twins or other boundaries of low energy, since some that are more general rebuild in the potential. r²SCAN in the DFT code gives hcp Co a fault of −75 mJ/m², against a measured 27 (Korner 1983), and magnetises Pd, which is held nonmagnetic here. The causes are unchecked. A solute with spin starts from one state in each cell, and no lower one is sought. In test cells of non-magnetic metals, of which only Cu's had a grain boundary, other starts lowered none by more than 0.13 eV, except Co in Au (0.7 eV). At the twist boundaries of Ti and hcp Co, the k-mesh lacks some of the cell's symmetry along its long axis, which the DFT code may warn of. The effect wasn't measured.", "values": [{"property": "volume that one dissolved atom adds", "value": 4.297, "unit": "Å³"}, {"property": "free energy of segregation to the boundaries", "value": -0.364, "unit": "eV"}, {"property": "segregation energy at the deepest site that was calculated", "value": -0.681, "unit": "eV"}], "free_energy_of_segregation_eV_by_kelvin": {"400": -0.382, "500": -0.377, "600": -0.37, "700": -0.364, "800": -0.358, "900": -0.354}, "report": "Co is fcc here, with a = 3.514 Å and a bulk modulus of 210 GPa, and is ferromagnetic, with 1.95 µB an atom.\nIn the grain, Rh (in place of one Co, 12 neighbours at 2.52 Å and the next at 3.52, +0.8 µB) changes the volume by +4.30 Å³, or +40% of one Co atom's. The learned potential PET-OMat relaxed that cell, and r²SCAN relaxed it further.\nThe energy to move one Rh from the grain to each site, without vibrations, so that a negative one attracts it. The learned potential PET-OMat picked and first relaxed these sites, and r²SCAN in the DFT code relaxed them further wherever its forces asked for that. A site's number names a place in that clean boundary, and is the same for every solute in this metal. Its count can take in other sites that are nearly alike.\n  Σ5(210) tilt, clean 1.48 J/m² at 0 K:\n    -0.59 eV, counted as 7.2 sites/nm² (in place of one Co, 0.0 Å from site 3, 12 neighbours at 2.59–2.63 Å and the next at 3.49, +0.8 µB)\n    -0.36 eV, counted as 14.5 sites/nm² (in place of one Co, 0.3 Å from site 2, 12 neighbours at 2.46–2.98 Å and the next at 3.22, +0.9 µB)\n    -0.12 eV, counted as 14.5 sites/nm² (in place of one Co, 0.1 Å from site 4, 12 neighbours at 2.46–2.59 Å and the next at 3.37, +0.8 µB)\n  Σ5(310) tilt, clean 1.42 J/m² at 0 K:\n    -0.68 eV, counted as 5.1 sites/nm² (in place of one Co, 0.0 Å from site 2, 14 neighbours at 2.58–2.77 Å and the next at 3.52, +0.8 µB)\n    -0.17 eV, counted as 10.2 sites/nm² (in place of one Co, 0.1 Å from site 5, 12 neighbours at 2.42–2.87 Å and the next at 3.45, +0.8 µB)\n    -0.15 eV, counted as 10.2 sites/nm² (in place of one Co, 0.1 Å from site 6, 12 neighbours at 2.41–2.76 Å and the next at 3.50, +0.8 µB)\n    -0.15 eV, counted as 5.1 sites/nm² (interstitial, 15 neighbours at 2.30–2.92 Å and the next at 3.53, +0.8 µB)\n  Σ5(100) twist, clean 1.22 J/m² at 0 K:\n    -0.38 eV, counted as 6.5 sites/nm² (in place of one Co, with the grains slid, 12 neighbours at 2.56–2.61 Å and the next at 3.44, +0.9 µB)\n    -0.14 eV, counted as 19.4 sites/nm² (in place of one Co, 0.1 Å from site 6, with like sites only 2.45 Å apart, 12 neighbours at 2.46–2.57 Å and the next at 3.46, +0.8 µB)\nTo the three boundaries together, at 700 K and a quarter of a monolayer, the free energy of segregation is -0.36 eV. It would be -0.42 without the vibrations and thermal expansion, which are the learned potential's, on the structures that it relaxed.", "cells": [{"cell": "clean grain", "dft_version": "0.2.0", "k_mesh": [6, 6, 6], "energy_eV": -554207.6411889852, "stress_GPa": [[0.1289, 0.0, -0.0], [0.0, 0.1289, 0.0], [-0.0, 0.0, 0.1289]], "total_site_moment_bohr_magnetons": 210.28, "start_made_by": "the ideal lattice", "start_angstrom": {"symbols": ["Co", "Co", "Co", "Co", "Co", "Co", "Co", "Co", "Co", "Co", "Co", "Co", "Co", "Co", "Co", "Co", "Co", "Co", "Co", "Co", "Co", "Co", "Co", "Co", "Co", "Co", "Co", "Co", "Co", "Co", "Co", "Co", "Co", "Co", "Co", "Co", "Co", "Co", "Co", "Co", "Co", "Co", "Co", "Co", "Co", "Co", "Co", "Co", "Co", "Co", "Co", "Co", "Co", "Co", "Co", "Co", "Co", "Co", "Co", "Co", "Co", "Co", "Co", "Co", "Co", "Co", "Co", "Co", "Co", "Co", "Co", "Co", "Co", "Co", "Co", "Co", "Co", "Co", "Co", "Co", "Co", "Co", "Co", "Co", "Co", "Co", "Co", "Co", "Co", "Co", "Co", "Co", "Co", "Co", "Co", "Co", "Co", "Co", "Co", "Co", "Co", "Co", "Co", "Co", "Co", "Co", "Co", "Co"], "cell": [[10.5414, 0.0, 0.0], [0.0, 10.5414, 0.0], [0.0, 0.0, 10.5414]], "positions": [[0.0, 0.0, 0.0], [0.0, 1.7569, 1.7569], [1.7569, 0.0, 1.7569], [1.7569, 1.7569, 0.0], [0.0, 0.0, 3.5138], [0.0, 1.7569, 5.2707], [1.7569, 0.0, 5.2707], [1.7569, 1.7569, 3.5138], [0.0, 0.0, 7.0276], [0.0, 1.7569, 8.7845], [1.7569, 0.0, 8.7845], [1.7569, 1.7569, 7.0276], [0.0, 3.5138, 0.0], [0.0, 5.2707, 1.7569], [1.7569, 3.5138, 1.7569], [1.7569, 5.2707, 0.0], [0.0, 3.5138, 3.5138], [0.0, 5.2707, 5.2707], [1.7569, 3.5138, 5.2707], [1.7569, 5.2707, 3.5138], [0.0, 3.5138, 7.0276], [0.0, 5.2707, 8.7845], [1.7569, 3.5138, 8.7845], [1.7569, 5.2707, 7.0276], [0.0, 7.0276, 0.0], [0.0, 8.7845, 1.7569], [1.7569, 7.0276, 1.7569], [1.7569, 8.7845, 0.0], [0.0, 7.0276, 3.5138], [0.0, 8.7845, 5.2707], [1.7569, 7.0276, 5.2707], [1.7569, 8.7845, 3.5138], [0.0, 7.0276, 7.0276], [0.0, 8.7845, 8.7845], [1.7569, 7.0276, 8.7845], [1.7569, 8.7845, 7.0276], [3.5138, 0.0, 0.0], [3.5138, 1.7569, 1.7569], [5.2707, 0.0, 1.7569], [5.2707, 1.7569, 0.0], [3.5138, 0.0, 3.5138], [3.5138, 1.7569, 5.2707], [5.2707, 0.0, 5.2707], [5.2707, 1.7569, 3.5138], [3.5138, 0.0, 7.0276], [3.5138, 1.7569, 8.7845], [5.2707, 0.0, 8.7845], [5.2707, 1.7569, 7.0276], [3.5138, 3.5138, 0.0], [3.5138, 5.2707, 1.7569], [5.2707, 3.5138, 1.7569], [5.2707, 5.2707, 0.0], [3.5138, 3.5138, 3.5138], [3.5138, 5.2707, 5.2707], [5.2707, 3.5138, 5.2707], [5.2707, 5.2707, 3.5138], [3.5138, 3.5138, 7.0276], [3.5138, 5.2707, 8.7845], [5.2707, 3.5138, 8.7845], [5.2707, 5.2707, 7.0276], [3.5138, 7.0276, 0.0], [3.5138, 8.7845, 1.7569], [5.2707, 7.0276, 1.7569], [5.2707, 8.7845, 0.0], [3.5138, 7.0276, 3.5138], [3.5138, 8.7845, 5.2707], [5.2707, 7.0276, 5.2707], [5.2707, 8.7845, 3.5138], [3.5138, 7.0276, 7.0276], [3.5138, 8.7845, 8.7845], [5.2707, 7.0276, 8.7845], [5.2707, 8.7845, 7.0276], [7.0276, 0.0, 0.0], [7.0276, 1.7569, 1.7569], [8.7845, 0.0, 1.7569], [8.7845, 1.7569, 0.0], [7.0276, 0.0, 3.5138], [7.0276, 1.7569, 5.2707], [8.7845, 0.0, 5.2707], [8.7845, 1.7569, 3.5138], [7.0276, 0.0, 7.0276], [7.0276, 1.7569, 8.7845], [8.7845, 0.0, 8.7845], [8.7845, 1.7569, 7.0276], [7.0276, 3.5138, 0.0], [7.0276, 5.2707, 1.7569], [8.7845, 3.5138, 1.7569], [8.7845, 5.2707, 0.0], [7.0276, 3.5138, 3.5138], [7.0276, 5.2707, 5.2707], [8.7845, 3.5138, 5.2707], [8.7845, 5.2707, 3.5138], [7.0276, 3.5138, 7.0276], [7.0276, 5.2707, 8.7845], [8.7845, 3.5138, 8.7845], [8.7845, 5.2707, 7.0276], [7.0276, 7.0276, 0.0], [7.0276, 8.7845, 1.7569], [8.7845, 7.0276, 1.7569], [8.7845, 8.7845, 0.0], [7.0276, 7.0276, 3.5138], [7.0276, 8.7845, 5.2707], [8.7845, 7.0276, 5.2707], [8.7845, 8.7845, 3.5138], [7.0276, 7.0276, 7.0276], [7.0276, 8.7845, 8.7845], [8.7845, 7.0276, 8.7845], [8.7845, 8.7845, 7.0276]]}, "relaxed_by_dft_angstrom": {"symbols": ["Co", "Co", "Co", "Co", "Co", "Co", "Co", "Co", "Co", "Co", "Co", "Co", "Co", "Co", "Co", "Co", "Co", "Co", "Co", "Co", "Co", "Co", "Co", "Co", "Co", "Co", "Co", "Co", "Co", "Co", "Co", "Co", "Co", "Co", "Co", "Co", "Co", "Co", "Co", "Co", "Co", "Co", "Co", "Co", "Co", "Co", "Co", "Co", "Co", "Co", "Co", "Co", "Co", "Co", "Co", "Co", "Co", "Co", "Co", "Co", "Co", "Co", "Co", "Co", "Co", "Co", "Co", "Co", "Co", "Co", "Co", "Co", "Co", "Co", "Co", "Co", "Co", "Co", "Co", "Co", "Co", "Co", "Co", "Co", "Co", "Co", "Co", "Co", "Co", "Co", "Co", "Co", "Co", "Co", "Co", "Co", "Co", "Co", "Co", "Co", "Co", "Co", "Co", "Co", "Co", "Co", "Co", "Co"], "cell": [[10.5414, 0.0, 0.0], [0.0, 10.5414, 0.0], [0.0, 0.0, 10.5414]], "positions": [[0.0, 0.0, 0.0], [0.0, 1.7569, 1.7569], [1.7569, 0.0, 1.7569], [1.7569, 1.7569, 0.0], [0.0, 0.0, 3.5138], [0.0, 1.7569, 5.2707], [1.7569, 0.0, 5.2707], [1.7569, 1.7569, 3.5138], [0.0, 0.0, 7.0276], [0.0, 1.7569, 8.7845], [1.7569, 0.0, 8.7845], [1.7569, 1.7569, 7.0276], [0.0, 3.5138, 0.0], [0.0, 5.2707, 1.7569], [1.7569, 3.5138, 1.7569], [1.7569, 5.2707, 0.0], [0.0, 3.5138, 3.5138], [0.0, 5.2707, 5.2707], [1.7569, 3.5138, 5.2707], [1.7569, 5.2707, 3.5138], [0.0, 3.5138, 7.0276], [0.0, 5.2707, 8.7845], [1.7569, 3.5138, 8.7845], [1.7569, 5.2707, 7.0276], [0.0, 7.0276, 0.0], [0.0, 8.7845, 1.7569], [1.7569, 7.0276, 1.7569], [1.7569, 8.7845, 0.0], [0.0, 7.0276, 3.5138], [0.0, 8.7845, 5.2707], [1.7569, 7.0276, 5.2707], [1.7569, 8.7845, 3.5138], [0.0, 7.0276, 7.0276], [0.0, 8.7845, 8.7845], [1.7569, 7.0276, 8.7845], [1.7569, 8.7845, 7.0276], [3.5138, 0.0, 0.0], [3.5138, 1.7569, 1.7569], [5.2707, 0.0, 1.7569], [5.2707, 1.7569, 0.0], [3.5138, 0.0, 3.5138], [3.5138, 1.7569, 5.2707], [5.2707, 0.0, 5.2707], [5.2707, 1.7569, 3.5138], [3.5138, 0.0, 7.0276], [3.5138, 1.7569, 8.7845], [5.2707, 0.0, 8.7845], [5.2707, 1.7569, 7.0276], [3.5138, 3.5138, 0.0], [3.5138, 5.2707, 1.7569], [5.2707, 3.5138, 1.7569], [5.2707, 5.2707, 0.0], [3.5138, 3.5138, 3.5138], [3.5138, 5.2707, 5.2707], [5.2707, 3.5138, 5.2707], [5.2707, 5.2707, 3.5138], [3.5138, 3.5138, 7.0276], [3.5138, 5.2707, 8.7845], [5.2707, 3.5138, 8.7845], [5.2707, 5.2707, 7.0276], [3.5138, 7.0276, 0.0], [3.5138, 8.7845, 1.7569], [5.2707, 7.0276, 1.7569], [5.2707, 8.7845, 0.0], [3.5138, 7.0276, 3.5138], [3.5138, 8.7845, 5.2707], [5.2707, 7.0276, 5.2707], [5.2707, 8.7845, 3.5138], [3.5138, 7.0276, 7.0276], [3.5138, 8.7845, 8.7845], [5.2707, 7.0276, 8.7845], [5.2707, 8.7845, 7.0276], [7.0276, 0.0, 0.0], [7.0276, 1.7569, 1.7569], [8.7845, 0.0, 1.7569], [8.7845, 1.7569, 0.0], [7.0276, 0.0, 3.5138], [7.0276, 1.7569, 5.2707], [8.7845, 0.0, 5.2707], [8.7845, 1.7569, 3.5138], [7.0276, 0.0, 7.0276], [7.0276, 1.7569, 8.7845], [8.7845, 0.0, 8.7845], [8.7845, 1.7569, 7.0276], [7.0276, 3.5138, 0.0], [7.0276, 5.2707, 1.7569], [8.7845, 3.5138, 1.7569], [8.7845, 5.2707, 0.0], [7.0276, 3.5138, 3.5138], [7.0276, 5.2707, 5.2707], [8.7845, 3.5138, 5.2707], [8.7845, 5.2707, 3.5138], [7.0276, 3.5138, 7.0276], [7.0276, 5.2707, 8.7845], [8.7845, 3.5138, 8.7845], [8.7845, 5.2707, 7.0276], [7.0276, 7.0276, 0.0], [7.0276, 8.7845, 1.7569], [8.7845, 7.0276, 1.7569], [8.7845, 8.7845, 0.0], [7.0276, 7.0276, 3.5138], [7.0276, 8.7845, 5.2707], [8.7845, 7.0276, 5.2707], [8.7845, 8.7845, 3.5138], [7.0276, 7.0276, 7.0276], [7.0276, 8.7845, 8.7845], [8.7845, 7.0276, 8.7845], [8.7845, 8.7845, 7.0276]]}}, {"cell": "grain with one Rh", "site": "in place of one Co, 12 neighbours at 2.52 Å and the next at 3.52, +0.8 µB", "energy_from_the_grain_eV": 0.0, "dft_version": "0.2.0", "k_mesh": [6, 6, 6], "energy_eV": -555491.2010835697, "stress_GPa": [[-0.6411, -0.0, -0.0], [-0.0, -0.6411, -0.0], [-0.0, -0.0, -0.6411]], "total_site_moment_bohr_magnetons": 209.46, "start_made_by": "relaxation in the learned potential PET-OMat", "start_angstrom": {"symbols": ["Rh", "Co", "Co", "Co", "Co", "Co", "Co", "Co", "Co", "Co", "Co", "Co", "Co", "Co", "Co", "Co", "Co", "Co", "Co", "Co", "Co", "Co", "Co", "Co", "Co", "Co", "Co", "Co", "Co", "Co", "Co", "Co", "Co", "Co", "Co", "Co", "Co", "Co", "Co", "Co", "Co", "Co", "Co", "Co", "Co", "Co", "Co", "Co", "Co", "Co", "Co", "Co", "Co", "Co", "Co", "Co", "Co", "Co", "Co", "Co", "Co", "Co", "Co", "Co", "Co", "Co", "Co", "Co", "Co", "Co", "Co", "Co", "Co", "Co", "Co", "Co", "Co", "Co", "Co", "Co", "Co", "Co", "Co", "Co", "Co", "Co", "Co", "Co", "Co", "Co", "Co", "Co", "Co", "Co", "Co", "Co", "Co", "Co", "Co", "Co", "Co", "Co", "Co", "Co", "Co", "Co", "Co", "Co"], "cell": [[10.5414, 0.0, 0.0], [0.0, 10.5414, 0.0], [0.0, 0.0, 10.5414]], "positions": [[0.001141, 0.002503, 0.005775], [0.001141, 1.792562, 1.795834], [1.7912, 0.002503, 1.795834], [1.7912, 1.792562, 0.005775], [0.001141, 0.002503, 3.519175], [0.001141, 1.760254, 5.276475], [1.758892, 0.002503, 5.276475], [1.762691, 1.764052, 3.525427], [0.001141, 0.002503, 7.033775], [0.001141, 1.792562, 8.757116], [1.7912, 0.002503, 8.757116], [1.762691, 1.764052, 7.027523], [0.001141, 3.515903, 0.005775], [0.001141, 5.273203, 1.763526], [1.762691, 3.522155, 1.767324], [1.758892, 5.273203, 0.005775], [0.001141, 3.524438, 3.52771], [0.001141, 5.273203, 5.276475], [1.760729, 3.519297, 5.276475], [1.760729, 5.273203, 3.522569], [0.001141, 3.524438, 7.02524], [0.001141, 5.273203, 8.789425], [1.762691, 3.522155, 8.785626], [1.760729, 5.273203, 7.030381], [0.001141, 7.030503, 0.005775], [0.001141, 8.753844, 1.795834], [1.762691, 7.024251, 1.767324], [1.7912, 8.753844, 0.005775], [0.001141, 7.021968, 3.52771], [0.001141, 8.786152, 5.276475], [1.760729, 7.027109, 5.276475], [1.762691, 8.782354, 3.525427], [0.001141, 7.021968, 7.02524], [0.001141, 8.753844, 8.757116], [1.762691, 7.024251, 8.785626], [1.762691, 8.782354, 7.027523], [3.514541, 0.002503, 0.005775], [3.520794, 1.764052, 1.767324], [5.271841, 0.002503, 1.763526], [5.271841, 1.760254, 0.005775], [3.523077, 0.002503, 3.52771], [3.517935, 1.762091, 5.276475], [5.271841, 0.002503, 5.276475], [5.271841, 1.762091, 3.522569], [3.523077, 0.002503, 7.02524], [3.520794, 1.764052, 8.785626], [5.271841, 0.002503, 8.789425], [5.271841, 1.762091, 7.030381], [3.523077, 3.524438, 0.005775], [3.517935, 5.273203, 1.765363], [5.271841, 3.519297, 1.765363], [5.271841, 5.273203, 0.005775], [3.517555, 3.518916, 3.522188], [3.516583, 5.273203, 5.276475], [5.271841, 3.517944, 5.276475], [5.271841, 5.273203, 3.521216], [3.517555, 3.518916, 7.030762], [3.517935, 5.273203, 8.787587], [5.271841, 3.519297, 8.787587], [5.271841, 5.273203, 7.031734], [3.523077, 7.021968, 0.005775], [3.520794, 8.782354, 1.767324], [5.271841, 7.027109, 1.765363], [5.271841, 8.786152, 0.005775], [3.517555, 7.02749, 3.522188], [3.517935, 8.784315, 5.276475], [5.271841, 7.028462, 5.276475], [5.271841, 8.784315, 3.522569], [3.517555, 7.02749, 7.030762], [3.520794, 8.782354, 8.785626], [5.271841, 7.027109, 8.787587], [5.271841, 8.784315, 7.030381], [7.029142, 0.002503, 0.005775], [7.022889, 1.764052, 1.767324], [8.752483, 0.002503, 1.795834], [8.752483, 1.792562, 0.005775], [7.020606, 0.002503, 3.52771], [7.025748, 1.762091, 5.276475], [8.784791, 0.002503, 5.276475], [8.780992, 1.764052, 3.525427], [7.020606, 0.002503, 7.02524], [7.022889, 1.764052, 8.785626], [8.752483, 0.002503, 8.757116], [8.780992, 1.764052, 7.027523], [7.020606, 3.524438, 0.005775], [7.025748, 5.273203, 1.765363], [8.780992, 3.522155, 1.767324], [8.784791, 5.273203, 0.005775], [7.026128, 3.518916, 3.522188], [7.0271, 5.273203, 5.276475], [8.782954, 3.519297, 5.276475], [8.782954, 5.273203, 3.522569], [7.026128, 3.518916, 7.030762], [7.025748, 5.273203, 8.787587], [8.780992, 3.522155, 8.785626], [8.782954, 5.273203, 7.030381], [7.020606, 7.021968, 0.005775], [7.022889, 8.782354, 1.767324], [8.780992, 7.024251, 1.767324], [8.752483, 8.753844, 0.005775], [7.026128, 7.02749, 3.522188], [7.025748, 8.784315, 5.276475], [8.782954, 7.027109, 5.276475], [8.780992, 8.782354, 3.525427], [7.026128, 7.02749, 7.030762], [7.022889, 8.782354, 8.785626], [8.780992, 7.024251, 8.785626], [8.780992, 8.782354, 7.027523]]}, "relaxed_by_dft_angstrom": {"symbols": ["Rh", "Co", "Co", "Co", "Co", "Co", "Co", "Co", "Co", "Co", "Co", "Co", "Co", "Co", "Co", "Co", "Co", "Co", "Co", "Co", "Co", "Co", "Co", "Co", "Co", "Co", "Co", "Co", "Co", "Co", "Co", "Co", "Co", "Co", "Co", "Co", "Co", "Co", "Co", "Co", "Co", "Co", "Co", "Co", "Co", "Co", "Co", "Co", "Co", "Co", "Co", "Co", "Co", "Co", "Co", "Co", "Co", "Co", "Co", "Co", "Co", "Co", "Co", "Co", "Co", "Co", "Co", "Co", "Co", "Co", "Co", "Co", "Co", "Co", "Co", "Co", "Co", "Co", "Co", "Co", "Co", "Co", "Co", "Co", "Co", "Co", "Co", "Co", "Co", "Co", "Co", "Co", "Co", "Co", "Co", "Co", "Co", "Co", "Co", "Co", "Co", "Co", "Co", "Co", "Co", "Co", "Co", "Co"], "cell": [[10.5414, 0.0, 0.0], [0.0, 10.5414, 0.0], [0.0, 0.0, 10.5414]], "positions": [[0.001141, 0.002503, 0.005775], [0.001141, 1.785572, 1.788844], [1.78421, 0.002503, 1.788844], [1.78421, 1.785572, 0.005775], [0.001141, 0.002503, 3.528117], [0.001141, 1.762456, 5.276475], [1.761094, 0.002503, 5.276475], [1.762464, 1.763825, 3.525139], [0.001141, 0.002503, 7.024833], [0.001141, 1.785572, 8.764106], [1.78421, 0.002503, 8.764106], [1.762464, 1.763825, 7.027811], [0.001141, 3.524845, 0.005775], [0.001141, 5.273203, 1.765728], [1.762464, 3.521867, 1.767097], [1.761094, 5.273203, 0.005775], [0.001141, 3.524474, 3.527746], [0.001141, 5.273203, 5.276475], [1.760924, 3.519338, 5.276475], [1.760924, 5.273203, 3.52261], [0.001141, 3.524474, 7.025204], [0.001141, 5.273203, 8.787222], [1.762464, 3.521867, 8.785853], [1.760924, 5.273203, 7.03034], [0.001141, 7.021561, 0.005775], [0.001141, 8.760834, 1.788844], [1.762464, 7.024539, 1.767097], [1.78421, 8.760834, 0.005775], [0.001141, 7.021932, 3.527746], [0.001141, 8.78395, 5.276475], [1.760924, 7.027068, 5.276475], [1.762464, 8.782581, 3.525139], [0.001141, 7.021932, 7.025204], [0.001141, 8.760834, 8.764106], [1.762464, 7.024539, 8.785853], [1.762464, 8.782581, 7.027811], [3.523483, 0.002503, 0.005775], [3.520506, 1.763825, 1.767097], [5.271841, 0.002503, 1.765728], [5.271841, 1.762456, 0.005775], [3.523112, 0.002503, 3.527746], [3.517977, 1.762286, 5.276475], [5.271841, 0.002503, 5.276475], [5.271841, 1.762286, 3.52261], [3.523112, 0.002503, 7.025204], [3.520506, 1.763825, 8.785853], [5.271841, 0.002503, 8.787222], [5.271841, 1.762286, 7.03034], [3.523112, 3.524474, 0.005775], [3.517977, 5.273203, 1.765558], [5.271841, 3.519338, 1.765558], [5.271841, 5.273203, 0.005775], [3.517254, 3.518615, 3.521887], [3.517707, 5.273203, 5.276475], [5.271841, 3.519068, 5.276475], [5.271841, 5.273203, 3.52234], [3.517254, 3.518615, 7.031063], [3.517977, 5.273203, 8.787392], [5.271841, 3.519338, 8.787392], [5.271841, 5.273203, 7.03061], [3.523112, 7.021932, 0.005775], [3.520506, 8.782581, 1.767097], [5.271841, 7.027068, 1.765558], [5.271841, 8.78395, 0.005775], [3.517254, 7.027791, 3.521887], [3.517977, 8.78412, 5.276475], [5.271841, 7.027338, 5.276475], [5.271841, 8.78412, 3.52261], [3.517254, 7.027791, 7.031063], [3.520506, 8.782581, 8.785853], [5.271841, 7.027068, 8.787392], [5.271841, 8.78412, 7.03034], [7.020199, 0.002503, 0.005775], [7.023177, 1.763825, 1.767097], [8.759473, 0.002503, 1.788844], [8.759473, 1.785572, 0.005775], [7.02057, 0.002503, 3.527746], [7.025706, 1.762286, 5.276475], [8.782588, 0.002503, 5.276475], [8.781219, 1.763825, 3.525139], [7.02057, 0.002503, 7.025204], [7.023177, 1.763825, 8.785853], [8.759473, 0.002503, 8.764106], [8.781219, 1.763825, 7.027811], [7.02057, 3.524474, 0.005775], [7.025706, 5.273203, 1.765558], [8.781219, 3.521867, 1.767097], [8.782588, 5.273203, 0.005775], [7.026429, 3.518615, 3.521887], [7.025976, 5.273203, 5.276475], [8.782759, 3.519338, 5.276475], [8.782759, 5.273203, 3.52261], [7.026429, 3.518615, 7.031063], [7.025706, 5.273203, 8.787392], [8.781219, 3.521867, 8.785853], [8.782759, 5.273203, 7.03034], [7.02057, 7.021932, 0.005775], [7.023177, 8.782581, 1.767097], [8.781219, 7.024539, 1.767097], [8.759473, 8.760834, 0.005775], [7.026429, 7.027791, 3.521887], [7.025706, 8.78412, 5.276475], [8.782759, 7.027068, 5.276475], [8.781219, 8.782581, 3.525139], [7.026429, 7.027791, 7.031063], [7.023177, 8.782581, 8.785853], [8.781219, 7.024539, 8.785853], [8.781219, 8.782581, 7.027811]]}}, {"cell": "clean Σ5(210) tilt boundary", "dft_version": "0.2.0", "k_mesh": [5, 4, 2], "energy_eV": -451566.4246210194, "stress_GPa": [[1.6314, -0.0106, 0.0351], [-0.0106, 3.216, 0.0229], [0.0351, 0.0229, 0.1059]], "total_site_moment_bohr_magnetons": 171.86, "start_made_by": "relaxation in the learned potential PET-OMat", "start_angstrom": {"symbols": ["Co", "Co", "Co", "Co", "Co", "Co", "Co", "Co", "Co", "Co", "Co", "Co", "Co", "Co", "Co", "Co", "Co", "Co", "Co", "Co", "Co", "Co", "Co", "Co", "Co", "Co", "Co", "Co", "Co", "Co", "Co", "Co", "Co", "Co", "Co", "Co", "Co", "Co", "Co", "Co", "Co", "Co", "Co", "Co", "Co", "Co", "Co", "Co", "Co", "Co", "Co", "Co", "Co", "Co", "Co", "Co", "Co", "Co", "Co", "Co", "Co", "Co", "Co", "Co", "Co", "Co", "Co", "Co", "Co", "Co", "Co", "Co", "Co", "Co", "Co", "Co", "Co", "Co", "Co", "Co", "Co", "Co", "Co", "Co", "Co", "Co", "Co", "Co"], "cell": [[7.0276, 0.0, 0.0], [0.0, 7.857096, -0.0], [-1.7569, -0.78571, 17.805987]], "positions": [[1.753147, 3.133728, 14.070207], [3.510207, 4.693011, 14.590036], [1.753363, 6.259583, 15.442981], [1.753302, 3.944539, 16.295298], [3.510115, 5.486709, 17.005949], [5.267083, -0.78548, 17.817278], [1.753352, 1.585137, 0.82262], [3.510165, 3.127307, 1.533271], [3.510104, 0.812263, 2.385587], [1.75326, 2.378835, 3.238532], [3.510319, 3.938118, 3.758361], [1.752694, 5.520577, 12.975297], [1.753119, 3.137698, 11.877654], [3.509909, 4.696283, 11.354159], [3.509965, 2.325697, 10.513047], [1.753144, 3.947771, 9.649158], [1.753283, 1.571649, 8.914284], [3.510322, 3.124075, 8.17941], [1.753502, 4.74615, 7.315522], [1.753558, 2.375563, 6.474409], [3.510348, 3.934149, 5.950914], [3.510773, 1.551269, 4.853271], [3.510047, 7.062276, 14.070207], [5.267107, 0.764463, 14.590036], [3.510263, 2.331036, 15.442981], [3.510202, 0.015991, 16.295298], [5.267015, 1.558161, 17.005949], [-0.003617, 3.143068, 17.817278], [3.510252, 5.513685, 0.82262], [5.267065, 7.055855, 1.533271], [5.267004, 4.740811, 2.385587], [3.51016, 6.307383, 3.238532], [5.267219, 0.00957, 3.758361], [3.509594, 1.59203, 12.975297], [3.510019, 7.066245, 11.877654], [5.266809, 0.767735, 11.354159], [5.266865, 6.254244, 10.513047], [3.510044, 0.019223, 9.649158], [3.510183, 5.500197, 8.914284], [5.267222, 7.052623, 8.17941], [3.510402, 0.817602, 7.315522], [3.510458, 6.304111, 6.474409], [5.267248, 0.005601, 5.950914], [5.267673, 5.479817, 4.853271], [5.266947, 3.133728, 14.070207], [-0.003593, 4.693011, 14.590036], [5.267163, 6.259583, 15.442981], [5.267102, 3.944539, 16.295298], [-0.003685, 5.486709, 17.005949], [1.753283, -0.78548, 17.817278], [5.267152, 1.585137, 0.82262], [-0.003635, 3.127307, 1.533271], [-0.003696, 0.812263, 2.385587], [5.26706, 2.378835, 3.238532], [-0.003481, 3.938118, 3.758361], [5.266494, 5.520577, 12.975297], [5.266919, 3.137698, 11.877654], [-0.003891, 4.696283, 11.354159], [-0.003835, 2.325697, 10.513047], [5.266944, 3.947771, 9.649158], [5.267083, 1.571649, 8.914284], [-0.003478, 3.124075, 8.17941], [5.267302, 4.74615, 7.315522], [5.267358, 2.375563, 6.474409], [-0.003452, 3.934149, 5.950914], [-0.003027, 1.551269, 4.853271], [-0.003753, 7.062276, 14.070207], [1.753307, 0.764463, 14.590036], [-0.003537, 2.331036, 15.442981], [-0.003598, 0.015991, 16.295298], [1.753215, 1.558161, 17.005949], [3.510183, 3.143068, 17.817278], [-0.003548, 5.513685, 0.82262], [1.753265, 7.055855, 1.533271], [1.753204, 4.740811, 2.385587], [-0.00364, 6.307383, 3.238532], [1.753419, 0.00957, 3.758361], [-0.004206, 1.59203, 12.975297], [-0.003781, 7.066245, 11.877654], [1.753009, 0.767735, 11.354159], [1.753065, 6.254244, 10.513047], [-0.003756, 0.019223, 9.649158], [-0.003617, 5.500197, 8.914284], [1.753422, 7.052623, 8.17941], [-0.003398, 0.817602, 7.315522], [-0.003342, 6.304111, 6.474409], [1.753448, 0.005601, 5.950914], [1.753873, 5.479817, 4.853271]]}, "relaxed_by_dft_angstrom": {"symbols": ["Co", "Co", "Co", "Co", "Co", "Co", "Co", "Co", "Co", "Co", "Co", "Co", "Co", "Co", "Co", "Co", "Co", "Co", "Co", "Co", "Co", "Co", "Co", "Co", "Co", "Co", "Co", "Co", "Co", "Co", "Co", "Co", "Co", "Co", "Co", "Co", "Co", "Co", "Co", "Co", "Co", "Co", "Co", "Co", "Co", "Co", "Co", "Co", "Co", "Co", "Co", "Co", "Co", "Co", "Co", "Co", "Co", "Co", "Co", "Co", "Co", "Co", "Co", "Co", "Co", "Co", "Co", "Co", "Co", "Co", "Co", "Co", "Co", "Co", "Co", "Co", "Co", "Co", "Co", "Co", "Co", "Co", "Co", "Co", "Co", "Co", "Co", "Co"], "cell": [[7.0276, 0.0, 0.0], [0.0, 7.857096, 0.0], [-1.7569, -0.78571, 17.805987]], "positions": [[1.753403, 3.126752, 14.063715], [3.510309, 4.68473, 14.605615], [1.753304, 6.254845, 15.459917], [1.75337, 3.94184, 16.287407], [3.510266, 5.491234, 17.007361], [5.267083, -0.78548, 17.817278], [1.753201, 1.580612, 0.821207], [3.510097, 3.130007, 1.541161], [3.510163, 0.817001, 2.368651], [1.753158, 2.387116, 3.222953], [3.510063, 3.945094, 3.764853], [1.753025, 5.52484, 12.976732], [1.752983, 3.131037, 11.879602], [3.509924, 4.687573, 11.351225], [3.509956, 2.321942, 10.498071], [1.753191, 3.946679, 9.653115], [1.753283, 1.571649, 8.914284], [3.510276, 3.125167, 8.175454], [1.753511, 4.749904, 7.330497], [1.753543, 2.384273, 6.477343], [3.510484, 3.940809, 5.948966], [3.510442, 1.547006, 4.851836], [3.510303, 7.0553, 14.063715], [5.267209, 0.756182, 14.605615], [3.510204, 2.326297, 15.459917], [3.51027, 0.013292, 16.287407], [5.267166, 1.562686, 17.007361], [-0.003617, 3.143068, 17.817278], [3.510101, 5.50916, 0.821207], [5.266997, 7.058555, 1.541161], [5.267063, 4.745549, 2.368651], [3.510058, 6.315664, 3.222953], [5.266963, 0.016546, 3.764853], [3.509925, 1.596292, 12.976732], [3.509883, 7.059585, 11.879602], [5.266824, 0.759025, 11.351225], [5.266856, 6.25049, 10.498071], [3.510091, 0.018131, 9.653115], [3.510183, 5.500197, 8.914284], [5.267176, 7.053715, 8.175454], [3.510411, 0.821356, 7.330497], [3.510443, 6.312821, 6.477343], [5.267384, 0.012261, 5.948966], [5.267342, 5.475554, 4.851836], [5.267203, 3.126752, 14.063715], [-0.003491, 4.68473, 14.605615], [5.267104, 6.254845, 15.459917], [5.26717, 3.94184, 16.287407], [-0.003534, 5.491234, 17.007361], [1.753283, -0.78548, 17.817278], [5.267001, 1.580612, 0.821207], [-0.003703, 3.130007, 1.541161], [-0.003637, 0.817001, 2.368651], [5.266958, 2.387116, 3.222953], [-0.003737, 3.945094, 3.764853], [5.266825, 5.52484, 12.976732], [5.266783, 3.131037, 11.879602], [-0.003876, 4.687573, 11.351225], [-0.003844, 2.321942, 10.498071], [5.266991, 3.946679, 9.653115], [5.267083, 1.571649, 8.914284], [-0.003524, 3.125167, 8.175454], [5.267311, 4.749904, 7.330497], [5.267343, 2.384273, 6.477343], [-0.003316, 3.940809, 5.948966], [-0.003358, 1.547006, 4.851836], [-0.003497, 7.0553, 14.063715], [1.753409, 0.756182, 14.605615], [-0.003596, 2.326297, 15.459917], [-0.00353, 0.013292, 16.287407], [1.753366, 1.562686, 17.007361], [3.510183, 3.143068, 17.817278], [-0.003699, 5.50916, 0.821207], [1.753197, 7.058555, 1.541161], [1.753263, 4.745549, 2.368651], [-0.003742, 6.315664, 3.222953], [1.753163, 0.016546, 3.764853], [-0.003875, 1.596292, 12.976732], [-0.003917, 7.059585, 11.879602], [1.753024, 0.759025, 11.351225], [1.753056, 6.25049, 10.498071], [-0.003709, 0.018131, 9.653115], [-0.003617, 5.500197, 8.914284], [1.753376, 7.053715, 8.175454], [-0.003389, 0.821356, 7.330497], [-0.003357, 6.312821, 6.477343], [1.753584, 0.012261, 5.948966], [1.753542, 5.475554, 4.851836]]}}, {"cell": "Σ5(210) tilt boundary with one Rh", "site": "in place of one Co, 0.0 Å from site 3, 12 neighbours at 2.59–2.63 Å and the next at 3.49, +0.8 µB", "energy_from_the_grain_eV": -0.594, "dft_version": "0.2.0", "k_mesh": [5, 4, 2], "energy_eV": -452850.5804250338, "stress_GPa": [[0.9591, -0.0059, 0.0355], [-0.0059, 2.684, -0.003], [0.0355, -0.003, -0.7214]], "total_site_moment_bohr_magnetons": 170.96, "start_made_by": "relaxation in the learned potential PET-OMat", "start_angstrom": {"symbols": ["Co", "Co", "Co", "Co", "Co", "Co", "Co", "Co", "Co", "Co", "Co", "Co", "Co", "Co", "Co", "Co", "Co", "Co", "Co", "Co", "Co", "Co", "Co", "Co", "Co", "Co", "Co", "Co", "Co", "Co", "Co", "Co", "Co", "Co", "Co", "Co", "Co", "Co", "Co", "Co", "Co", "Co", "Co", "Co", "Co", "Co", "Co", "Co", "Co", "Co", "Co", "Co", "Co", "Co", "Co", "Co", "Co", "Co", "Co", "Co", "Co", "Co", "Co", "Co", "Co", "Co", "Co", "Co", "Co", "Co", "Co", "Co", "Co", "Co", "Co", "Co", "Co", "Rh", "Co", "Co", "Co", "Co", "Co", "Co", "Co", "Co", "Co", "Co"], "cell": [[7.0276, 0.0, 0.0], [0.0, 7.857096, 0.0], [-1.7569, -0.78571, 17.805987]], "positions": [[1.788082, 3.138683, 14.082088], [3.510001, 4.696168, 14.646853], [1.74873, 6.248995, 15.472732], [1.748692, 3.939673, 16.307894], [3.509797, 5.487067, 17.027024], [5.269411, -0.790104, 17.832972], [1.75288, 1.580475, 0.837577], [3.510249, 3.131154, 1.560295], [3.509833, 0.819, 2.378793], [1.753115, 2.390948, 3.236594], [3.509592, 3.951637, 3.773001], [1.767443, 5.522595, 12.981546], [1.788107, 3.144476, 11.873603], [3.509474, 4.70296, 11.319294], [3.510253, 2.329147, 10.469833], [1.749316, 3.950488, 9.645869], [1.752702, 1.579739, 8.893048], [3.510276, 3.133377, 8.164046], [1.752956, 4.757712, 7.328245], [1.753627, 2.395381, 6.460745], [3.510883, 3.954044, 5.950246], [3.510346, 1.550395, 4.852321], [3.510983, 7.052546, 14.072368], [5.235949, 0.753889, 14.677731], [3.509744, 2.328612, 15.501118], [3.509666, 0.001001, 16.314654], [5.268087, 1.56174, 17.037908], [-0.003915, 3.142927, 17.842316], [3.509556, 5.508993, 0.837821], [5.266599, 7.05952, 1.553831], [5.266597, 4.749855, 2.383136], [3.509678, 6.320616, 3.235073], [5.266998, 0.021108, 3.771152], [3.510854, 1.577786, 12.981184], [3.510425, 7.059852, 11.881636], [5.236854, 0.76126, 11.287387], [5.271596, 6.249457, 10.496699], [3.510302, 0.013423, 9.637448], [3.510341, 5.504555, 8.905615], [5.270794, 7.056037, 8.172205], [3.510435, 0.829626, 7.324073], [3.510267, 6.323016, 6.473102], [5.268858, 0.0197, 5.951666], [5.268421, 5.483469, 4.856156], [5.231866, 3.138269, 14.082558], [-0.004049, 4.669059, 14.594062], [5.271286, 6.248773, 15.473682], [5.271256, 3.939683, 16.307951], [-0.003619, 5.486416, 17.018425], [1.7503, -0.790121, 17.832935], [5.266761, 1.580017, 0.838607], [-0.004433, 3.131166, 1.559677], [-0.00357, 0.819243, 2.37917], [5.266465, 2.391762, 3.238607], [-0.003361, 3.951249, 3.771695], [5.252648, 5.522284, 12.98195], [5.232374, 3.145656, 11.873479], [-0.003806, 4.674633, 11.374852], [-0.003919, 2.337676, 10.471052], [5.271347, 3.950313, 9.645421], [5.268071, 1.57996, 8.892416], [-0.003212, 3.132552, 8.161836], [5.268181, 4.757543, 7.328158], [5.26658, 2.395367, 6.4607], [-0.002882, 3.953253, 5.948384], [-0.002898, 1.550907, 4.852779], [-0.003941, 7.044667, 14.078109], [1.784289, 0.753864, 14.676012], [-0.0036, 2.336662, 15.498362], [-0.003514, 0.01044, 16.304752], [1.751844, 1.561963, 17.037929], [3.50978, 3.143514, 17.841165], [-0.003783, 5.508992, 0.837576], [1.752866, 7.057801, 1.551455], [1.753253, 4.749239, 2.382935], [-0.003866, 6.320745, 3.234061], [1.753186, 0.020463, 3.770716], [-0.004314, 1.601475, 12.981501], [-0.003555, 7.050243, 11.87573], [1.782309, 0.761128, 11.288213], [1.748544, 6.250035, 10.496167], [-0.003494, 0.022505, 9.646622], [-0.003478, 5.502207, 8.915444], [1.750257, 7.056244, 8.172094], [-0.003038, 0.830598, 7.325305], [-0.003778, 6.320648, 6.478723], [1.752966, 0.01957, 5.951331], [1.752682, 5.483779, 4.856692]]}, "relaxed_by_dft_angstrom": {"symbols": ["Co", "Co", "Co", "Co", "Co", "Co", "Co", "Co", "Co", "Co", "Co", "Co", "Co", "Co", "Co", "Co", "Co", "Co", "Co", "Co", "Co", "Co", "Co", "Co", "Co", "Co", "Co", "Co", "Co", "Co", "Co", "Co", "Co", "Co", "Co", "Co", "Co", "Co", "Co", "Co", "Co", "Co", "Co", "Co", "Co", "Co", "Co", "Co", "Co", "Co", "Co", "Co", "Co", "Co", "Co", "Co", "Co", "Co", "Co", "Co", "Co", "Co", "Co", "Co", "Co", "Co", "Co", "Co", "Co", "Co", "Co", "Co", "Co", "Co", "Co", "Co", "Co", "Rh", "Co", "Co", "Co", "Co", "Co", "Co", "Co", "Co", "Co", "Co"], "cell": [[7.0276, 0.0, 0.0], [0.0, 7.857096, 0.0], [-1.7569, -0.78571, 17.805987]], "positions": [[1.786172, 3.142617, 14.080409], [3.510334, 4.698027, 14.643056], [1.748869, 6.250525, 15.473455], [1.749682, 3.937885, 16.308283], [3.510078, 5.485092, 17.025897], [5.268798, -0.789712, 17.834789], [1.753169, 1.582729, 0.840785], [3.510205, 3.131745, 1.555941], [3.510198, 0.820964, 2.383937], [1.753309, 2.391628, 3.238492], [3.509253, 3.948691, 3.771135], [1.761693, 5.529331, 12.982761], [1.783424, 3.147685, 11.875319], [3.50983, 4.703702, 11.326061], [3.510068, 2.331735, 10.472713], [1.749639, 3.94689, 9.645781], [1.751909, 1.57762, 8.896487], [3.510374, 3.131388, 8.165414], [1.753205, 4.757655, 7.328024], [1.754731, 2.394187, 6.462543], [3.510156, 3.951772, 5.949424], [3.509782, 1.54858, 4.853013], [3.51027, 7.0542, 14.07332], [5.239001, 0.751688, 14.669364], [3.510089, 2.331378, 15.496424], [3.510116, 0.000347, 16.322064], [5.269275, 1.560653, 17.033702], [-0.003696, 3.1443, 17.839246], [3.509903, 5.510891, 0.836812], [5.266954, 7.058952, 1.552939], [5.267108, 4.750849, 2.385873], [3.50911, 6.319717, 3.239475], [5.266675, 0.018578, 3.769787], [3.510228, 1.584074, 12.982133], [3.509867, 7.061982, 11.883803], [5.238057, 0.758779, 11.292104], [5.27029, 6.250261, 10.49718], [3.510185, 0.010618, 9.631296], [3.510308, 5.501113, 8.907008], [5.268351, 7.055362, 8.170911], [3.510244, 0.829405, 7.323122], [3.510427, 6.320584, 6.4699], [5.268322, 0.019923, 5.950541], [5.268216, 5.480535, 4.855912], [5.234391, 3.142581, 14.080511], [-0.00355, 4.677967, 14.599449], [5.271403, 6.250457, 15.473383], [5.270649, 3.937931, 16.308124], [-0.00364, 5.483326, 17.020198], [1.751347, -0.789644, 17.834876], [5.266957, 1.583188, 0.838786], [-0.003941, 3.131554, 1.555962], [-0.003986, 0.821168, 2.384283], [5.266613, 2.392293, 3.240989], [-0.003127, 3.947798, 3.771336], [5.258317, 5.528861, 12.982324], [5.236398, 3.147681, 11.875344], [-0.003557, 4.684415, 11.366274], [-0.003813, 2.327716, 10.488446], [5.270562, 3.947004, 9.645851], [5.268495, 1.57746, 8.896309], [-0.003624, 3.131679, 8.16504], [5.267533, 4.7576, 7.327261], [5.266066, 2.394078, 6.462302], [-0.00326, 3.950879, 5.950089], [-0.002985, 1.54987, 4.854044], [-0.003817, 7.055977, 14.083552], [1.781216, 0.751769, 14.669088], [-0.003594, 2.327605, 15.477025], [-0.003602, 0.012729, 16.310842], [1.750852, 1.56072, 17.033853], [3.510113, 3.143383, 17.838296], [-0.003629, 5.510896, 0.83642], [1.753151, 7.058168, 1.550867], [1.752876, 4.749934, 2.383627], [-0.00305, 6.319701, 3.238114], [1.75317, 0.018533, 3.769503], [-0.004043, 1.584884, 12.982456], [-0.0038, 7.062395, 11.870772], [1.782203, 0.758907, 11.292261], [1.749726, 6.250313, 10.496903], [-0.003769, 0.021733, 9.641953], [-0.00374, 5.500211, 8.913814], [1.752209, 7.055562, 8.170912], [-0.003464, 0.830587, 7.320978], [-0.003303, 6.31987, 6.472121], [1.752352, 0.020019, 5.950297], [1.752367, 5.48076, 4.856723]]}}, {"cell": "Σ5(210) tilt boundary with one Rh", "site": "in place of one Co, 0.3 Å from site 2, 12 neighbours at 2.46–2.98 Å and the next at 3.22, +0.9 µB", "energy_from_the_grain_eV": -0.358, "dft_version": "0.2.0", "k_mesh": [5, 4, 2], "energy_eV": -452850.35047436896, "stress_GPa": [[0.7811, -0.0066, 0.0365], [-0.0066, 2.4636, 0.2941], [0.0365, 0.2941, -0.3507]], "total_site_moment_bohr_magnetons": 171.14, "start_made_by": "relaxation in the learned potential PET-OMat", "start_angstrom": {"symbols": ["Co", "Co", "Co", "Co", "Co", "Co", "Co", "Co", "Co", "Co", "Co", "Co", "Co", "Co", "Co", "Co", "Co", "Co", "Co", "Co", "Co", "Co", "Co", "Rh", "Co", "Co", "Co", "Co", "Co", "Co", "Co", "Co", "Co", "Co", "Co", "Co", "Co", "Co", "Co", "Co", "Co", "Co", "Co", "Co", "Co", "Co", "Co", "Co", "Co", "Co", "Co", "Co", "Co", "Co", "Co", "Co", "Co", "Co", "Co", "Co", "Co", "Co", "Co", "Co", "Co", "Co", "Co", "Co", "Co", "Co", "Co", "Co", "Co", "Co", "Co", "Co", "Co", "Co", "Co", "Co", "Co", "Co", "Co", "Co", "Co", "Co", "Co", "Co"], "cell": [[7.0276, 0.0, 0.0], [0.0, 7.857096, 0.0], [-1.7569, -0.78571, 17.805987]], "positions": [[1.753612, 3.138303, 14.072183], [3.507819, 4.660667, 14.640835], [1.752986, 6.206138, 15.544983], [1.752926, 3.902012, 16.316698], [3.523948, 5.463244, 17.034865], [5.266979, -0.811387, 17.831548], [1.750956, 1.55486, 0.831627], [3.509288, 3.108336, 1.557221], [3.508653, 0.800275, 2.384165], [1.751204, 2.372213, 3.22926], [3.510817, 3.930915, 3.774938], [1.75363, 5.477513, 12.976949], [1.753446, 3.184941, 11.863142], [3.529483, 4.723498, 11.342398], [3.517365, 2.357602, 10.488314], [1.753354, 3.978272, 9.643571], [1.753376, 1.606713, 8.899607], [3.511744, 3.157289, 8.172949], [1.752975, 4.782602, 7.33088], [1.752816, 2.414886, 6.464022], [3.513482, 3.968882, 5.955471], [3.513861, 1.554334, 4.857425], [3.399915, 6.976813, 14.073482], [5.266865, 0.695303, 14.394594], [3.508194, 2.315916, 15.475273], [3.511262, -0.017974, 16.295246], [5.266994, 1.532944, 17.005777], [-0.005219, 3.113518, 17.833889], [3.509506, 5.48703, 0.836917], [5.268751, 7.038088, 1.557593], [5.26661, 4.726934, 2.382114], [3.508929, 6.301555, 3.231588], [5.266437, 0.004379, 3.775694], [3.392433, 1.634794, 12.94075], [3.492797, 7.097156, 11.893027], [5.266149, 0.792274, 11.415265], [5.267113, 6.294787, 10.507565], [3.523414, 0.049067, 9.655859], [3.513695, 5.533756, 8.914971], [5.267669, 7.081644, 8.174477], [3.511452, 0.851394, 7.335429], [3.510188, 6.34093, 6.476524], [5.267143, 0.039111, 5.956085], [5.266215, 5.482784, 4.858155], [5.26663, 3.178271, 14.065088], [-0.001374, 4.660277, 14.640533], [5.266921, 6.218509, 15.462823], [5.266992, 3.913672, 16.316531], [-0.01784, 5.463465, 17.035656], [1.752613, -0.807111, 17.841625], [5.268463, 1.554456, 0.831484], [-0.003709, 3.103606, 1.5449], [-0.002692, 0.796661, 2.380957], [5.26849, 2.37204, 3.223625], [-0.004601, 3.929969, 3.772286], [5.266789, 5.57287, 12.989457], [5.267404, 3.154679, 11.886035], [-0.024015, 4.723711, 11.342264], [-0.010724, 2.357964, 10.488045], [5.26742, 3.981407, 9.654362], [5.267355, 1.603158, 8.916808], [-0.004456, 3.157364, 8.171999], [5.268248, 4.780434, 7.334489], [5.267471, 2.410371, 6.481099], [-0.005453, 3.969234, 5.952796], [-0.006272, 1.552079, 4.857744], [0.106675, 6.976151, 14.073313], [1.753157, 0.758408, 14.679411], [-0.001953, 2.316028, 15.474687], [-0.005115, -0.017526, 16.295008], [1.753031, 1.534916, 17.032104], [3.511094, 3.113539, 17.834316], [-0.00386, 5.48396, 0.841613], [1.750775, 7.038583, 1.559445], [1.753256, 4.725727, 2.381839], [-0.003182, 6.301814, 3.237159], [1.7535, 0.005016, 3.780368], [0.113544, 1.635009, 12.940708], [0.013829, 7.098385, 11.893274], [1.753173, 0.791634, 11.272927], [1.752863, 6.274541, 10.502722], [-0.016575, 0.049265, 9.655786], [-0.006672, 5.533803, 8.914734], [1.753495, 7.084521, 8.186101], [-0.004106, 0.850655, 7.335276], [-0.003778, 6.341332, 6.473734], [1.75463, 0.038281, 5.961582], [1.755194, 5.480012, 4.858152]]}, "relaxed_by_dft_angstrom": {"symbols": ["Co", "Co", "Co", "Co", "Co", "Co", "Co", "Co", "Co", "Co", "Co", "Co", "Co", "Co", "Co", "Co", "Co", "Co", "Co", "Co", "Co", "Co", "Co", "Rh", "Co", "Co", "Co", "Co", "Co", "Co", "Co", "Co", "Co", "Co", "Co", "Co", "Co", "Co", "Co", "Co", "Co", "Co", "Co", "Co", "Co", "Co", "Co", "Co", "Co", "Co", "Co", "Co", "Co", "Co", "Co", "Co", "Co", "Co", "Co", "Co", "Co", "Co", "Co", "Co", "Co", "Co", "Co", "Co", "Co", "Co", "Co", "Co", "Co", "Co", "Co", "Co", "Co", "Co", "Co", "Co", "Co", "Co", "Co", "Co", "Co", "Co", "Co", "Co"], "cell": [[7.0276, 0.0, 0.0], [0.0, 7.857096, 0.0], [-1.7569, -0.78571, 17.805987]], "positions": [[1.753363, 3.130709, 14.074968], [3.503293, 4.657751, 14.644691], [1.753223, 6.205345, 15.567558], [1.753262, 3.898153, 16.319014], [3.525513, 5.45707, 17.03801], [5.267127, -0.81632, 17.833358], [1.75063, 1.556619, 0.829532], [3.510069, 3.107032, 1.550796], [3.509587, 0.80361, 2.390481], [1.748945, 2.369989, 3.227906], [3.509379, 3.924987, 3.77119], [1.753144, 5.475623, 12.966392], [1.753045, 3.206408, 11.86444], [3.538306, 4.738058, 11.343263], [3.509024, 2.361233, 10.50039], [1.752999, 3.987235, 9.643231], [1.753181, 1.605362, 8.907257], [3.510369, 3.157214, 8.17468], [1.752984, 4.781312, 7.326215], [1.752892, 2.411359, 6.46777], [3.514444, 3.966433, 5.953483], [3.511157, 1.551805, 4.855835], [3.362023, 6.97631, 14.076698], [5.267208, 0.657803, 14.348954], [3.516919, 2.306661, 15.468838], [3.51963, -0.021522, 16.294632], [5.267124, 1.520391, 16.996341], [-0.006741, 3.111232, 17.831554], [3.510112, 5.487395, 0.835091], [5.268268, 7.038592, 1.557193], [5.266983, 4.727306, 2.385667], [3.509123, 6.300952, 3.240163], [5.267432, 0.001979, 3.775416], [3.397561, 1.647432, 12.937636], [3.525189, 7.116174, 11.900508], [5.266721, 0.81045, 11.376592], [5.266887, 6.295673, 10.487694], [3.516657, 0.049131, 9.654752], [3.508188, 5.53326, 8.914514], [5.267274, 7.084002, 8.174306], [3.511007, 0.850451, 7.337337], [3.511253, 6.339075, 6.473547], [5.266513, 0.038787, 5.955333], [5.266001, 5.478134, 4.85459], [5.267112, 3.160043, 14.071611], [0.003482, 4.657871, 14.644953], [5.267063, 6.209143, 15.458933], [5.267052, 3.913463, 16.316168], [-0.019084, 5.457232, 17.038743], [1.75315, -0.803147, 17.848589], [5.269565, 1.556412, 0.829626], [-0.003808, 3.1044, 1.540913], [-0.003289, 0.797414, 2.379731], [5.27095, 2.370633, 3.22724], [-0.003353, 3.926364, 3.771254], [5.266885, 5.586989, 13.005858], [5.266978, 3.163046, 11.892065], [-0.031832, 4.738259, 11.343648], [-0.002751, 2.361088, 10.500379], [5.267175, 3.976974, 9.654114], [5.267148, 1.60477, 8.922489], [-0.003647, 3.157122, 8.174721], [5.267642, 4.78064, 7.337077], [5.26782, 2.408593, 6.477645], [-0.007663, 3.967574, 5.952412], [-0.004517, 1.549375, 4.856033], [0.144569, 6.976229, 14.076636], [1.7534, 0.771188, 14.667979], [-0.010455, 2.30674, 15.468622], [-0.013018, -0.021428, 16.294526], [1.753227, 1.528704, 17.02379], [3.513162, 3.111377, 17.831853], [-0.003844, 5.48294, 0.844164], [1.751802, 7.039307, 1.558759], [1.752993, 4.726701, 2.384175], [-0.003051, 6.301066, 3.240457], [1.752545, 0.002542, 3.779404], [0.108769, 1.647686, 12.937551], [-0.019338, 7.116371, 11.900614], [1.753173, 0.791896, 11.295097], [1.753093, 6.286379, 10.523198], [-0.010234, 0.049044, 9.655025], [-0.001637, 5.533429, 8.914528], [1.753146, 7.081873, 8.184937], [-0.004223, 0.849947, 7.337091], [-0.004201, 6.340038, 6.471676], [1.75416, 0.036785, 5.960757], [1.754482, 5.475723, 4.855331]]}}, {"cell": "Σ5(210) tilt boundary with one Rh", "site": "in place of one Co, 0.1 Å from site 4, 12 neighbours at 2.46–2.59 Å and the next at 3.37, +0.8 µB", "energy_from_the_grain_eV": -0.119, "dft_version": "0.2.0", "k_mesh": [5, 4, 2], "energy_eV": -452850.10599504824, "stress_GPa": [[0.6694, -0.0073, 0.0361], [-0.0073, 2.3447, 0.0433], [0.0361, 0.0433, -0.6811]], "total_site_moment_bohr_magnetons": 170.9, "start_made_by": "relaxation in the learned potential PET-OMat", "start_angstrom": {"symbols": ["Co", "Co", "Rh", "Co", "Co", "Co", "Co", "Co", "Co", "Co", "Co", "Co", "Co", "Co", "Co", "Co", "Co", "Co", "Co", "Co", "Co", "Co", "Co", "Co", "Co", "Co", "Co", "Co", "Co", "Co", "Co", "Co", "Co", "Co", "Co", "Co", "Co", "Co", "Co", "Co", "Co", "Co", "Co", "Co", "Co", "Co", "Co", "Co", "Co", "Co", "Co", "Co", "Co", "Co", "Co", "Co", "Co", "Co", "Co", "Co", "Co", "Co", "Co", "Co", "Co", "Co", "Co", "Co", "Co", "Co", "Co", "Co", "Co", "Co", "Co", "Co", "Co", "Co", "Co", "Co", "Co", "Co", "Co", "Co", "Co", "Co", "Co", "Co"], "cell": [[7.0276, 0.0, 0.0], [0.0, 7.857096, 0.0], [-1.7569, -0.78571, 17.805987]], "positions": [[1.753032, 3.177468, 14.068029], [3.560873, 4.677998, 14.575116], [1.75329, 6.259253, 15.435337], [1.753077, 3.904886, 16.324989], [3.538818, 5.471029, 17.051448], [5.26666, -0.788755, 17.843643], [1.751585, 1.572331, 0.84356], [3.509764, 3.119708, 1.552216], [3.510166, 0.813837, 2.391755], [1.75277, 2.384422, 3.241259], [3.509807, 3.940869, 3.77557], [1.752773, 5.53443, 12.927942], [1.753098, 3.123222, 11.880393], [3.50448, 4.687821, 11.343543], [3.510128, 2.322448, 10.498037], [1.753488, 3.948204, 9.656641], [1.753479, 1.576823, 8.91592], [3.50949, 3.131063, 8.17816], [1.754022, 4.75816, 7.334535], [1.753407, 2.393172, 6.48019], [3.510316, 3.949268, 5.957089], [3.510805, 1.551081, 4.863853], [3.58861, 7.106763, 14.030369], [5.267064, 0.795273, 14.66726], [3.497494, 2.334012, 15.470931], [3.53034, 0.029635, 16.309845], [5.266983, 1.56919, 17.036006], [-0.005198, 3.12946, 17.836186], [3.509894, 5.501493, 0.839185], [5.269256, 7.051383, 1.563988], [5.265139, 4.738562, 2.384044], [3.509785, 6.31218, 3.234908], [5.266112, 0.013964, 3.781183], [3.524349, 1.614589, 12.974002], [3.511032, 7.056881, 11.858092], [5.266243, 0.761649, 11.342972], [5.267027, 6.249085, 10.4875], [3.508859, 0.024636, 9.647059], [3.509764, 5.505848, 8.910134], [5.267654, 7.059898, 8.175273], [3.510549, 0.831093, 7.333058], [3.510119, 6.322158, 6.476802], [5.267609, 0.022218, 5.959066], [5.265492, 5.476432, 4.859984], [5.26768, 3.11184, 14.05927], [-0.054781, 4.678368, 14.577181], [5.266443, 6.255896, 15.489849], [5.26699, 3.928527, 16.29327], [-0.032657, 5.471302, 17.05142], [1.753256, -0.787422, 17.86762], [5.268101, 1.572389, 0.843659], [-0.003989, 3.120546, 1.566773], [-0.00387, 0.811746, 2.391821], [5.266853, 2.384856, 3.241397], [-0.003579, 3.94494, 3.77923], [5.267681, 5.520058, 12.958811], [5.267246, 3.139018, 11.8733], [0.000871, 4.688001, 11.342489], [-0.003873, 2.322113, 10.498027], [5.267053, 3.948816, 9.648847], [5.267188, 1.577794, 8.913117], [-0.002459, 3.130474, 8.17891], [5.267107, 4.75846, 7.33265], [5.266865, 2.394242, 6.478985], [-0.00225, 3.949252, 5.959292], [-0.003298, 1.550832, 4.862666], [-0.081714, 7.106874, 14.03124], [1.753386, 0.797252, 14.54558], [0.008708, 2.333483, 15.471149], [-0.024258, 0.02887, 16.310114], [1.752988, 1.544708, 17.017045], [3.511116, 3.129038, 17.836153], [-0.004089, 5.493442, 0.846519], [1.75036, 7.051447, 1.56367], [1.754742, 4.738467, 2.383918], [-0.003943, 6.311677, 3.241664], [1.754157, 0.013995, 3.780196], [-0.018077, 1.614457, 12.97396], [-0.004632, 7.057654, 11.858533], [1.752788, 0.758082, 11.361774], [1.752857, 6.254632, 10.479359], [-0.001944, 0.024675, 9.646928], [-0.003012, 5.505614, 8.909206], [1.753353, 7.061152, 8.171183], [-0.003155, 0.831056, 7.332597], [-0.003703, 6.321817, 6.473767], [1.754162, 0.022899, 5.957389], [1.755685, 5.476968, 4.860613]]}, "relaxed_by_dft_angstrom": {"symbols": ["Co", "Co", "Rh", "Co", "Co", "Co", "Co", "Co", "Co", "Co", "Co", "Co", "Co", "Co", "Co", "Co", "Co", "Co", "Co", "Co", "Co", "Co", "Co", "Co", "Co", "Co", "Co", "Co", "Co", "Co", "Co", "Co", "Co", "Co", "Co", "Co", "Co", "Co", "Co", "Co", "Co", "Co", "Co", "Co", "Co", "Co", "Co", "Co", "Co", "Co", "Co", "Co", "Co", "Co", "Co", "Co", "Co", "Co", "Co", "Co", "Co", "Co", "Co", "Co", "Co", "Co", "Co", "Co", "Co", "Co", "Co", "Co", "Co", "Co", "Co", "Co", "Co", "Co", "Co", "Co", "Co", "Co", "Co", "Co", "Co", "Co", "Co", "Co"], "cell": [[7.0276, 0.0, 0.0], [0.0, 7.857096, 0.0], [-1.7569, -0.78571, 17.805987]], "positions": [[1.753287, 3.164061, 14.069111], [3.557957, 4.676844, 14.579083], [1.753154, 6.257215, 15.408189], [1.753283, 3.914787, 16.316642], [3.532677, 5.468978, 17.047164], [5.266877, -0.785827, 17.843944], [1.751588, 1.57507, 0.842413], [3.509921, 3.121842, 1.55309], [3.510047, 0.814156, 2.392528], [1.754197, 2.38581, 3.245735], [3.510397, 3.941833, 3.776797], [1.752976, 5.530902, 12.924348], [1.753181, 3.128871, 11.882693], [3.502879, 4.688564, 11.334576], [3.513495, 2.32274, 10.499819], [1.753165, 3.945154, 9.653312], [1.753226, 1.575946, 8.916116], [3.510351, 3.130054, 8.178568], [1.753801, 4.759074, 7.333402], [1.753807, 2.394443, 6.476807], [3.509841, 3.949806, 5.957706], [3.511279, 1.550749, 4.863316], [3.604452, 7.09521, 14.029429], [5.267132, 0.792034, 14.675564], [3.49979, 2.330536, 15.472271], [3.523424, 0.024687, 16.305926], [5.26695, 1.567413, 17.035662], [-0.004061, 3.132096, 17.838156], [3.510047, 5.503513, 0.842874], [5.269673, 7.054255, 1.561089], [5.265245, 4.741751, 2.388157], [3.510167, 6.314283, 3.238875], [5.266697, 0.013208, 3.779011], [3.517446, 1.615799, 12.982652], [3.495889, 7.061394, 11.856617], [5.266765, 0.755194, 11.36627], [5.26706, 6.251455, 10.498566], [3.512472, 0.023141, 9.645553], [3.512232, 5.505468, 8.90821], [5.267123, 7.060519, 8.175244], [3.510301, 0.83177, 7.331403], [3.510051, 6.322915, 6.471871], [5.266901, 0.021826, 5.957903], [5.266575, 5.476677, 4.861043], [5.267036, 3.106649, 14.063164], [-0.051508, 4.676583, 14.578654], [5.267093, 6.25253, 15.496978], [5.266943, 3.925311, 16.298853], [-0.026381, 5.468807, 17.046944], [1.7532, -0.786711, 17.857979], [5.268532, 1.575049, 0.842207], [-0.003549, 3.124272, 1.563443], [-0.003804, 0.816096, 2.392577], [5.265717, 2.38568, 3.244451], [-0.004211, 3.942126, 3.779214], [5.266821, 5.518425, 12.945178], [5.266624, 3.146011, 11.878381], [0.003248, 4.688315, 11.335156], [-0.007255, 2.322815, 10.5003], [5.266965, 3.949516, 9.647505], [5.267183, 1.575103, 8.915822], [-0.003544, 3.130063, 8.179284], [5.266958, 4.758573, 7.330016], [5.267242, 2.393635, 6.479967], [-0.002843, 3.949419, 5.959673], [-0.004325, 1.550074, 4.862304], [-0.097977, 7.09516, 14.029597], [1.753267, 0.794966, 14.565565], [0.006674, 2.330486, 15.472088], [-0.016983, 0.024957, 16.306137], [1.753197, 1.548507, 17.02706], [3.51051, 3.132147, 17.838344], [-0.003683, 5.499842, 0.844741], [1.750325, 7.053877, 1.560511], [1.754808, 4.741627, 2.388549], [-0.003942, 6.314335, 3.242613], [1.753289, 0.012755, 3.777907], [-0.011303, 1.615539, 12.982453], [0.010157, 7.061337, 11.856855], [1.753156, 0.766887, 11.349645], [1.752984, 6.252519, 10.475766], [-0.006064, 0.023026, 9.64574], [-0.005643, 5.505296, 8.907949], [1.753417, 7.063122, 8.170271], [-0.003362, 0.831515, 7.331226], [-0.002923, 6.322771, 6.471976], [1.753912, 0.023987, 5.956092], [1.754182, 5.476235, 4.861376]]}}, {"cell": "clean Σ5(310) tilt boundary", "dft_version": "0.2.0", "k_mesh": [5, 4, 2], "energy_eV": -492618.604804432, "stress_GPa": [[0.0488, 0.0481, -0.0132], [0.0481, 1.1617, 0.0395], [-0.0132, 0.0395, 0.5342]], "total_site_moment_bohr_magnetons": 187.54, "start_made_by": "relaxation in the learned potential PET-OMat", "start_angstrom": {"symbols": ["Co", "Co", "Co", "Co", "Co", "Co", "Co", "Co", "Co", "Co", "Co", "Co", "Co", "Co", "Co", "Co", "Co", "Co", "Co", "Co", "Co", "Co", "Co", "Co", "Co", "Co", "Co", "Co", "Co", "Co", "Co", "Co", "Co", "Co", "Co", "Co", "Co", "Co", "Co", "Co", "Co", "Co", "Co", "Co", "Co", "Co", "Co", "Co", "Co", "Co", "Co", "Co", "Co", "Co", "Co", "Co", "Co", "Co", "Co", "Co", "Co", "Co", "Co", "Co", "Co", "Co", "Co", "Co", "Co", "Co", "Co", "Co", "Co", "Co", "Co", "Co", "Co", "Co", "Co", "Co", "Co", "Co", "Co", "Co", "Co", "Co", "Co", "Co", "Co", "Co", "Co", "Co", "Co", "Co", "Co", "Co"], "cell": [[3.5138, 5.555806, 0.0], [-7.0276, 5.555806, 0.0], [0.0, 1.111161, 18.178242]], "positions": [[-2.636704, 10.810594, 14.196378], [-0.879789, 6.961, 14.578898], [-2.636742, 8.63243, 15.111154], [-4.393464, 4.709042, 15.663759], [-6.150515, 6.427801, 16.287619], [-0.879741, 8.071929, 16.793511], [-2.636578, 9.732866, 17.362056], [-4.393451, 5.840292, 17.896879], [-2.637217, 6.413641, 0.308053], [-0.88029, 8.076872, 0.842876], [-2.637127, 9.737809, 1.411421], [-0.880153, 5.826131, 1.917313], [-2.637203, 7.544891, 2.541173], [-0.880126, 9.177308, 3.093778], [-6.150879, 5.292933, 3.626034], [-0.880163, 6.999144, 4.008554], [-2.636998, 7.456499, 13.091003], [-0.879883, 9.191153, 13.092301], [-2.636728, 10.813626, 11.986656], [-0.880039, 6.962441, 11.600728], [-2.63668, 8.631593, 11.071899], [-4.393859, 4.705992, 10.527777], [-2.637061, 6.431985, 9.886999], [-0.880114, 8.075699, 9.394376], [-2.636754, 9.734039, 8.810556], [-4.393606, 5.821948, 8.317933], [-2.636809, 7.547941, 7.677155], [-0.880188, 9.178145, 7.133033], [-6.150629, 5.291491, 6.604204], [-0.88014, 6.996112, 6.218275], [-2.636985, 8.618585, 5.112631], [-4.39367, 4.797433, 5.113929], [0.877096, 5.254789, 14.196378], [-4.393589, 6.961, 14.578898], [0.877058, 3.076624, 15.111154], [-4.393464, 10.264847, 15.663759], [0.877085, 6.427801, 16.287619], [-4.393541, 8.071929, 16.793511], [0.877222, 4.177061, 17.362056], [2.634149, 5.840292, 17.896879], [-6.151017, 6.413641, 0.308053], [-4.39409, 8.076872, 0.842876], [0.876673, 4.182003, 1.411421], [-4.393953, 5.826131, 1.917313], [0.876597, 1.989085, 2.541173], [-4.393926, 9.177308, 3.093778], [0.876721, 5.292933, 3.626034], [-4.393963, 6.999144, 4.008554], [-6.150798, 7.456499, 13.091003], [-4.393683, 9.191153, 13.092301], [0.877072, 5.257821, 11.986656], [-4.393839, 6.962441, 11.600728], [0.87712, 3.075787, 11.071899], [-4.393859, 10.261798, 10.527777], [-6.150861, 6.431985, 9.886999], [-4.393914, 8.075699, 9.394376], [0.877046, 4.178233, 8.810556], [2.633994, 5.821948, 8.317933], [0.876991, 1.992135, 7.677155], [-4.393988, 9.178145, 7.133033], [0.876971, 5.291491, 6.604204], [-4.39394, 6.996112, 6.218275], [0.876815, 3.062779, 5.112631], [2.63393, 4.797433, 5.113929], [-2.636704, 5.254789, 14.196378], [2.634011, 6.961, 14.578898], [-2.636742, 3.076624, 15.111154], [-0.879664, 4.709042, 15.663759], [-2.636715, 6.427801, 16.287619], [-0.879741, 2.516124, 16.793511], [-2.636578, 4.177061, 17.362056], [-0.879651, 5.840292, 17.896879], [0.876583, 6.413641, 0.308053], [-0.88029, 2.521066, 0.842876], [-2.637127, 4.182003, 1.411421], [2.633647, 5.826131, 1.917313], [0.876597, 7.544891, 2.541173], [-0.880126, 3.621503, 3.093778], [-2.637079, 5.292933, 3.626034], [-0.880163, 1.443338, 4.008554], [0.876802, 7.456499, 13.091003], [-0.879883, 3.635347, 13.092301], [-2.636728, 5.257821, 11.986656], [2.633761, 6.962441, 11.600728], [-2.63668, 3.075787, 11.071899], [-0.880059, 4.705992, 10.527777], [0.876739, 6.431985, 9.886999], [-0.880114, 2.519893, 9.394376], [-2.636754, 4.178233, 8.810556], [-0.879806, 5.821948, 8.317933], [0.876991, 7.547941, 7.677155], [-0.880188, 3.62234, 7.133033], [-2.636829, 5.291491, 6.604204], [-0.88014, 1.440306, 6.218275], [-2.636985, 3.062779, 5.112631], [-0.87987, 4.797433, 5.113929]]}, "relaxed_by_dft_angstrom": {"symbols": ["Co", "Co", "Co", "Co", "Co", "Co", "Co", "Co", "Co", "Co", "Co", "Co", "Co", "Co", "Co", "Co", "Co", "Co", "Co", "Co", "Co", "Co", "Co", "Co", "Co", "Co", "Co", "Co", "Co", "Co", "Co", "Co", "Co", "Co", "Co", "Co", "Co", "Co", "Co", "Co", "Co", "Co", "Co", "Co", "Co", "Co", "Co", "Co", "Co", "Co", "Co", "Co", "Co", "Co", "Co", "Co", "Co", "Co", "Co", "Co", "Co", "Co", "Co", "Co", "Co", "Co", "Co", "Co", "Co", "Co", "Co", "Co", "Co", "Co", "Co", "Co", "Co", "Co", "Co", "Co", "Co", "Co", "Co", "Co", "Co", "Co", "Co", "Co", "Co", "Co", "Co", "Co", "Co", "Co", "Co", "Co"], "cell": [[3.5138, 5.555806, 0.0], [-7.0276, 5.555806, 0.0], [0.0, 1.111161, 18.178242]], "positions": [[-2.636446, 10.809522, 14.195969], [-0.879503, 6.940236, 14.581838], [-2.636291, 8.62345, 15.123669], [-4.393398, 4.700156, 15.673595], [-6.150312, 6.422511, 16.290955], [-0.879608, 8.066246, 16.784538], [-2.636683, 9.733011, 17.356532], [-4.393758, 5.841734, 17.901857], [-2.63691, 6.412199, 0.303075], [-0.880185, 8.076727, 0.8484], [-2.63726, 9.743492, 1.420394], [-0.880355, 5.831422, 1.913977], [-2.63727, 7.553777, 2.531337], [-0.880577, 9.186288, 3.081263], [-6.151165, 5.313697, 3.623094], [-0.880422, 7.000217, 4.008963], [-2.636435, 7.434305, 13.09108], [-0.879287, 9.23445, 13.08801], [-2.636367, 10.818494, 11.985196], [-0.879501, 6.948737, 11.59576], [-2.636293, 8.628003, 11.05985], [-4.393476, 4.69969, 10.51775], [-2.636699, 6.430099, 9.886192], [-0.87992, 8.073597, 9.393431], [-2.636948, 9.736141, 8.811501], [-4.393969, 5.823833, 8.31874], [-2.637192, 7.554242, 7.687182], [-0.880575, 9.181736, 7.145081], [-6.151167, 5.305195, 6.609172], [-0.8805, 6.991244, 6.219736], [-2.637581, 8.575288, 5.116922], [-4.394232, 4.819628, 5.113852], [0.877354, 5.253716, 14.195969], [-4.393303, 6.940236, 14.581838], [0.877509, 3.067644, 15.123669], [-4.393398, 10.255962, 15.673595], [0.877288, 6.422511, 16.290955], [-4.393408, 8.066246, 16.784538], [0.877117, 4.177205, 17.356532], [2.633842, 5.841734, 17.901857], [-6.15071, 6.412199, 0.303075], [-4.393985, 8.076727, 0.8484], [0.87654, 4.187686, 1.420394], [-4.394155, 5.831422, 1.913977], [0.87653, 1.997971, 2.531337], [-4.394377, 9.186288, 3.081263], [0.876435, 5.313697, 3.623094], [-4.394222, 7.000217, 4.008963], [-6.150235, 7.434305, 13.09108], [-4.393087, 9.23445, 13.08801], [0.877433, 5.262688, 11.985196], [-4.393301, 6.948737, 11.59576], [0.877507, 3.072197, 11.05985], [-4.393476, 10.255496, 10.51775], [-6.150499, 6.430099, 9.886192], [-4.39372, 8.073597, 9.393431], [0.876852, 4.180335, 8.811501], [2.633631, 5.823833, 8.31874], [0.876608, 1.998436, 7.687182], [-4.394375, 9.181736, 7.145081], [0.876433, 5.305195, 6.609172], [-4.3943, 6.991244, 6.219736], [0.876219, 3.019482, 5.116922], [2.633368, 4.819628, 5.113852], [-2.636446, 5.253716, 14.195969], [2.634297, 6.940236, 14.581838], [-2.636291, 3.067644, 15.123669], [-0.879598, 4.700156, 15.673595], [-2.636512, 6.422511, 16.290955], [-0.879608, 2.51044, 16.784538], [-2.636683, 4.177205, 17.356532], [-0.879958, 5.841734, 17.901857], [0.87689, 6.412199, 0.303075], [-0.880185, 2.520921, 0.8484], [-2.63726, 4.187686, 1.420394], [2.633445, 5.831422, 1.913977], [0.87653, 7.553777, 2.531337], [-0.880577, 3.630482, 3.081263], [-2.637365, 5.313697, 3.623094], [-0.880422, 1.444411, 4.008963], [0.877365, 7.434305, 13.09108], [-0.879287, 3.678644, 13.08801], [-2.636367, 5.262688, 11.985196], [2.634299, 6.948737, 11.59576], [-2.636293, 3.072197, 11.05985], [-0.879676, 4.69969, 10.51775], [0.877101, 6.430099, 9.886192], [-0.87992, 2.517791, 9.393431], [-2.636948, 4.180335, 8.811501], [-0.880169, 5.823833, 8.31874], [0.876608, 7.554242, 7.687182], [-0.880575, 3.62593, 7.145081], [-2.637367, 5.305195, 6.609172], [-0.8805, 1.435438, 6.219736], [-2.637581, 3.019482, 5.116922], [-0.880432, 4.819628, 5.113852]]}}, {"cell": "Σ5(310) tilt boundary with one Rh", "site": "in place of one Co, 0.0 Å from site 2, 14 neighbours at 2.58–2.77 Å and the next at 3.52, +0.8 µB", "energy_from_the_grain_eV": -0.681, "dft_version": "0.2.0", "k_mesh": [5, 4, 2], "energy_eV": -493902.8546936416, "stress_GPa": [[-0.4768, 0.0424, -0.0055], [0.0424, 0.6585, 0.0245], [-0.0055, 0.0245, 0.1852]], "total_site_moment_bohr_magnetons": 186.59, "start_made_by": "relaxation in the learned potential PET-OMat", "start_angstrom": {"symbols": ["Co", "Co", "Co", "Co", "Co", "Co", "Co", "Co", "Co", "Co", "Co", "Co", "Co", "Co", "Co", "Co", "Co", "Co", "Co", "Co", "Co", "Co", "Co", "Co", "Co", "Co", "Co", "Co", "Co", "Co", "Co", "Co", "Co", "Co", "Co", "Co", "Co", "Co", "Co", "Co", "Co", "Co", "Co", "Co", "Co", "Co", "Co", "Co", "Co", "Co", "Co", "Co", "Co", "Co", "Co", "Co", "Co", "Co", "Co", "Co", "Co", "Co", "Co", "Co", "Co", "Co", "Co", "Co", "Co", "Co", "Co", "Co", "Co", "Co", "Co", "Co", "Co", "Co", "Co", "Co", "Co", "Rh", "Co", "Co", "Co", "Co", "Co", "Co", "Co", "Co", "Co", "Co", "Co", "Co", "Co", "Co"], "cell": [[3.5138, 5.555806, 0.0], [-7.0276, 5.555806, 0.0], [0.0, 1.111161, 18.178242]], "positions": [[-2.629552, 10.800995, 14.205013], [-0.892513, 6.94133, 14.600586], [-2.634867, 8.620479, 15.141529], [-4.398739, 4.700037, 15.697598], [-6.151535, 6.424309, 16.301845], [-0.879278, 8.066171, 16.799644], [-2.636963, 9.733824, 17.374701], [-4.395561, 5.844441, 17.916589], [-2.636022, 6.415535, 0.318439], [-0.878574, 8.080375, 0.859581], [-2.636875, 9.747895, 1.430531], [-0.878734, 5.835433, 1.921991], [-2.635998, 7.56009, 2.540002], [-0.878505, 9.19205, 3.088027], [-6.150874, 5.319845, 3.629776], [-0.878373, 7.006001, 4.013149], [-2.644964, 7.444314, 13.095373], [-0.876954, 9.2266, 13.093947], [-2.627965, 10.809679, 11.986887], [-0.891947, 6.950275, 11.585905], [-2.633738, 8.625768, 11.05113], [-4.397737, 4.701132, 10.503871], [-2.635971, 6.431427, 9.871955], [-0.879157, 8.075719, 9.388275], [-2.635834, 9.739591, 8.803685], [-4.39537, 5.828043, 8.313714], [-2.635497, 7.560596, 7.680045], [-0.877249, 9.186852, 7.143518], [-6.151787, 5.311288, 6.607397], [-0.876011, 6.996211, 6.221576], [-2.636555, 8.580874, 5.118148], [-4.393116, 4.826641, 5.116696], [0.905387, 5.266734, 14.214524], [-4.387547, 6.947925, 14.615881], [0.891286, 3.070362, 15.138401], [-4.383403, 10.25939, 15.692366], [0.879925, 6.426801, 16.301328], [-4.39284, 8.069717, 16.803431], [0.876647, 4.180594, 17.365165], [2.634357, 5.846441, 17.9135], [-6.151722, 6.416057, 0.312645], [-4.395085, 8.081638, 0.860869], [0.877377, 4.191548, 1.428525], [-4.394329, 5.835926, 1.92333], [0.87631, 2.003324, 2.539136], [-4.393739, 9.191625, 3.088076], [0.876155, 5.319369, 3.628054], [-4.3932, 7.006409, 4.013148], [-6.109013, 7.395884, 13.094961], [-4.395838, 9.237905, 13.09434], [0.906232, 5.275081, 11.976601], [-4.386919, 6.958047, 11.570024], [0.891658, 3.075791, 11.054475], [-4.381948, 10.259921, 10.509274], [-6.150973, 6.433472, 9.885845], [-4.392067, 8.079888, 9.383747], [0.877477, 4.185721, 8.813493], [2.634654, 5.829956, 8.317889], [0.875722, 2.004465, 7.688865], [-4.3951, 9.188145, 7.142582], [0.877131, 5.31095, 6.610296], [-4.395311, 6.997577, 6.221508], [0.877141, 3.024381, 5.118676], [2.632616, 4.826909, 5.115578], [-2.668686, 5.274655, 14.211118], [2.642406, 6.942704, 14.584638], [-2.649553, 3.069051, 15.134762], [-0.882481, 4.709032, 15.683139], [-2.636191, 6.421505, 16.314637], [-0.878606, 2.51426, 16.790371], [-2.634807, 4.177514, 17.367874], [-0.87719, 5.843549, 17.912773], [0.879364, 6.415479, 0.313515], [-0.879017, 2.524021, 0.856137], [-2.635656, 4.191596, 1.428464], [2.634267, 5.835162, 1.923416], [0.877881, 7.559009, 2.537781], [-0.879886, 3.636046, 3.086715], [-2.636166, 5.320097, 3.628866], [-0.879998, 1.450819, 4.013622], [0.84605, 7.400057, 13.095317], [-0.876228, 3.710074, 13.092046], [-2.666434, 5.284123, 11.979614], [2.6424, 6.9514, 11.601613], [-2.648881, 3.074589, 11.058495], [-0.8819, 4.710323, 10.517242], [0.880098, 6.436102, 9.886472], [-0.878478, 2.5239, 9.397834], [-2.634178, 4.183478, 8.810503], [-0.876111, 5.827975, 8.317693], [0.879713, 7.560172, 7.687372], [-0.878558, 3.63133, 7.147604], [-2.635891, 5.311731, 6.609162], [-0.8789, 1.441176, 6.221998], [-2.636268, 3.025201, 5.11981], [-0.879364, 4.824898, 5.11725]]}, "relaxed_by_dft_angstrom": {"symbols": ["Co", "Co", "Co", "Co", "Co", "Co", "Co", "Co", "Co", "Co", "Co", "Co", "Co", "Co", "Co", "Co", "Co", "Co", "Co", "Co", "Co", "Co", "Co", "Co", "Co", "Co", "Co", "Co", "Co", "Co", "Co", "Co", "Co", "Co", "Co", "Co", "Co", "Co", "Co", "Co", "Co", "Co", "Co", "Co", "Co", "Co", "Co", "Co", "Co", "Co", "Co", "Co", "Co", "Co", "Co", "Co", "Co", "Co", "Co", "Co", "Co", "Co", "Co", "Co", "Co", "Co", "Co", "Co", "Co", "Co", "Co", "Co", "Co", "Co", "Co", "Co", "Co", "Co", "Co", "Co", "Co", "Rh", "Co", "Co", "Co", "Co", "Co", "Co", "Co", "Co", "Co", "Co", "Co", "Co", "Co", "Co"], "cell": [[3.5138, 5.555806, 0.0], [-7.0276, 5.555806, 0.0], [0.0, 1.111161, 18.178242]], "positions": [[-2.630391, 10.804671, 14.207371], [-0.895753, 6.935772, 14.596739], [-2.632945, 8.621371, 15.138997], [-4.399409, 4.701038, 15.694393], [-6.152527, 6.429683, 16.300844], [-0.880272, 8.065409, 16.799488], [-2.635494, 9.736236, 17.371933], [-4.39515, 5.844621, 17.914218], [-2.635803, 6.415603, 0.315065], [-0.878213, 8.08067, 0.856747], [-2.636549, 9.748502, 1.430439], [-0.878453, 5.834515, 1.920674], [-2.635369, 7.558852, 2.538765], [-0.879158, 9.191112, 3.087846], [-6.149696, 5.319012, 3.631141], [-0.879986, 7.005577, 4.013865], [-2.645612, 7.444856, 13.095442], [-0.889283, 9.235228, 13.092348], [-2.630771, 10.813374, 11.983668], [-0.894758, 6.94565, 11.590306], [-2.633074, 8.626181, 11.054463], [-4.399334, 4.70011, 10.506963], [-2.636573, 6.430016, 9.874449], [-0.88028, 8.073054, 9.388189], [-2.636056, 9.739655, 8.804666], [-4.396775, 5.827282, 8.315311], [-2.636412, 7.558111, 7.682962], [-0.878909, 9.186531, 7.145027], [-6.150216, 5.30985, 6.607271], [-0.878631, 6.995303, 6.222842], [-2.636107, 8.582446, 5.119494], [-4.389967, 4.827264, 5.11688], [0.913539, 5.270859, 14.213046], [-4.384103, 6.951283, 14.617971], [0.886952, 3.072448, 15.128116], [-4.381992, 10.261688, 15.688224], [0.881946, 6.429155, 16.299206], [-4.39, 8.072787, 16.804846], [0.876658, 4.180197, 17.360586], [2.634623, 5.845177, 17.910507], [-6.149831, 6.416562, 0.312885], [-4.394619, 8.082436, 0.859245], [0.877493, 4.190304, 1.427289], [-4.394217, 5.836018, 1.922515], [0.877044, 2.00246, 2.540858], [-4.39354, 9.191762, 3.088352], [0.875969, 5.317404, 3.626627], [-4.391492, 7.006662, 4.012574], [-6.097442, 7.390598, 13.096637], [-4.383636, 9.239607, 13.092865], [0.911972, 5.278934, 11.977737], [-4.384714, 6.959935, 11.569606], [0.884493, 3.075626, 11.066249], [-4.382676, 10.259786, 10.51309], [-6.15432, 6.436842, 9.886638], [-4.391054, 8.07948, 9.383503], [0.876986, 4.182969, 8.817822], [2.633904, 5.827339, 8.318967], [0.877707, 2.002487, 7.685988], [-4.395192, 9.188119, 7.143348], [0.876289, 5.307444, 6.612898], [-4.393856, 6.997203, 6.220618], [0.876085, 3.024485, 5.118752], [2.631612, 4.827509, 5.116617], [-2.673469, 5.274258, 14.20764], [2.643093, 6.968121, 14.584972], [-2.645894, 3.067751, 15.12649], [-0.881078, 4.701068, 15.663201], [-2.636348, 6.421362, 16.312463], [-0.879439, 2.519517, 16.799386], [-2.633958, 4.176788, 17.362121], [-0.876322, 5.842072, 17.909793], [0.877618, 6.415172, 0.312364], [-0.878761, 2.52561, 0.857695], [-2.636357, 4.190976, 1.425742], [2.634126, 5.835774, 1.921538], [0.876778, 7.558663, 2.539581], [-0.879999, 3.634595, 3.087398], [-2.635409, 5.317366, 3.625279], [-0.880759, 1.449631, 4.013616], [0.835603, 7.398425, 13.096579], [-0.873998, 3.681816, 13.092716], [-2.672245, 5.282676, 11.983037], [2.642738, 6.975878, 11.606534], [-2.644107, 3.071323, 11.067084], [-0.881515, 4.702275, 10.535555], [0.88289, 6.436936, 9.88851], [-0.879746, 2.52759, 9.387053], [-2.635103, 4.180907, 8.815747], [-0.875236, 5.824325, 8.321085], [0.876926, 7.558079, 7.687044], [-0.87901, 3.631271, 7.146059], [-2.635371, 5.308085, 6.61524], [-0.88074, 1.441059, 6.222893], [-2.636361, 3.023961, 5.120821], [-0.880231, 4.826353, 5.117288]]}}, {"cell": "Σ5(310) tilt boundary with one Rh", "site": "in place of one Co, 0.1 Å from site 5, 12 neighbours at 2.42–2.87 Å and the next at 3.45, +0.8 µB", "energy_from_the_grain_eV": -0.167, "dft_version": "0.2.0", "k_mesh": [5, 4, 2], "energy_eV": -493902.33523081033, "stress_GPa": [[-0.7968, 0.0504, -0.0274], [0.0504, 0.5931, 0.2907], [-0.0274, 0.2907, -0.1867]], "total_site_moment_bohr_magnetons": 186.54, "start_made_by": "relaxation in the learned potential PET-OMat", "start_angstrom": {"symbols": ["Co", "Co", "Co", "Co", "Co", "Co", "Co", "Co", "Co", "Co", "Co", "Co", "Co", "Co", "Co", "Co", "Co", "Co", "Co", "Co", "Co", "Co", "Co", "Co", "Co", "Co", "Co", "Co", "Co", "Co", "Co", "Co", "Co", "Rh", "Co", "Co", "Co", "Co", "Co", "Co", "Co", "Co", "Co", "Co", "Co", "Co", "Co", "Co", "Co", "Co", "Co", "Co", "Co", "Co", "Co", "Co", "Co", "Co", "Co", "Co", "Co", "Co", "Co", "Co", "Co", "Co", "Co", "Co", "Co", "Co", "Co", "Co", "Co", "Co", "Co", "Co", "Co", "Co", "Co", "Co", "Co", "Co", "Co", "Co", "Co", "Co", "Co", "Co", "Co", "Co", "Co", "Co", "Co", "Co", "Co", "Co"], "cell": [[3.5138, 5.555806, 0.0], [-7.0276, 5.555806, 0.0], [0.0, 1.111161, 18.178242]], "positions": [[-2.698605, 10.767789, 14.196747], [-0.862518, 6.940831, 14.615567], [-2.605408, 8.623467, 15.150562], [-4.382026, 4.67126, 15.680791], [-6.176837, 6.387629, 16.318853], [-0.868969, 8.054624, 16.811186], [-2.636736, 9.715635, 17.372395], [-4.394445, 5.825182, 17.911917], [-2.635462, 6.401614, 0.320151], [-0.879016, 8.068788, 0.865854], [-2.637679, 9.732333, 1.431376], [-0.879, 5.826681, 1.931149], [-2.637873, 7.549583, 2.542661], [-0.880332, 9.184394, 3.091557], [-6.150482, 5.310752, 3.627963], [-0.88128, 7.001988, 4.016473], [-2.548744, 7.483767, 13.057472], [-0.853099, 9.279414, 13.09226], [-2.639059, 10.841604, 11.988845], [-0.855623, 6.968394, 11.557868], [-2.630799, 8.656569, 11.039734], [-4.389371, 4.728036, 10.520114], [-2.641186, 6.453207, 9.88802], [-0.875728, 8.099057, 9.383639], [-2.634094, 9.759529, 8.806882], [-4.392775, 5.842447, 8.318338], [-2.63689, 7.573233, 7.68876], [-0.880091, 9.198217, 7.142892], [-6.149251, 5.323227, 6.605587], [-0.882105, 7.00621, 6.223124], [-2.63628, 8.581887, 5.120369], [-4.393904, 4.82812, 5.116267], [0.869989, 5.247257, 14.197683], [-4.393315, 6.904463, 14.506725], [0.835408, 3.067831, 15.138845], [-4.417277, 10.227829, 15.700926], [0.881122, 6.40361, 16.315694], [-4.398821, 8.047113, 16.802118], [0.876413, 4.157445, 17.386734], [2.628624, 5.82284, 17.925465], [-6.15169, 6.396212, 0.319517], [-4.393341, 8.061974, 0.862834], [0.878995, 4.178463, 1.441383], [-4.394064, 5.821821, 1.922674], [0.878141, 1.992325, 2.542014], [-4.393396, 9.183845, 3.093989], [0.877514, 5.314886, 3.634313], [-4.393918, 6.998711, 4.014608], [-6.232927, 7.469126, 13.053864], [-4.400092, 9.245649, 13.039808], [0.877077, 5.278206, 11.982957], [-4.390381, 6.979644, 11.621498], [0.873969, 3.094443, 11.036662], [-4.39301, 10.272276, 10.511503], [-6.14328, 6.450882, 9.890012], [-4.392165, 8.091243, 9.394494], [0.877914, 4.200702, 8.803138], [2.639401, 5.842592, 8.315924], [0.879798, 2.015761, 7.687855], [-4.392022, 9.197345, 7.148495], [0.877246, 5.324316, 6.605478], [-4.39162, 7.006551, 6.222537], [0.877341, 3.027496, 5.12104], [2.635345, 4.827405, 5.118995], [-2.562432, 5.228849, 14.202601], [2.619721, 6.919499, 14.60387], [-2.620548, 3.059688, 15.144528], [-0.862885, 4.69549, 15.720198], [-2.611361, 6.398769, 16.328634], [-0.880984, 2.492601, 16.810225], [-2.633594, 4.164575, 17.377268], [-0.871741, 5.830239, 17.93163], [0.879704, 6.401002, 0.325636], [-0.879804, 2.51066, 0.869428], [-2.635985, 4.180248, 1.433062], [2.634921, 5.823796, 1.929572], [0.877734, 7.551639, 2.546796], [-0.878573, 3.629072, 3.094281], [-2.637893, 5.312048, 3.628538], [-0.876906, 1.444909, 4.016575], [0.873959, 7.44047, 13.094091], [-0.895841, 3.69522, 13.074975], [-2.62958, 5.294334, 11.992199], [2.608175, 6.96306, 11.556711], [-2.635641, 3.098641, 11.056544], [-0.881833, 4.720982, 10.510553], [0.876621, 6.443242, 9.86551], [-0.883, 2.5388, 9.380999], [-2.637744, 4.201263, 8.809375], [-0.884704, 5.842164, 8.315536], [0.876749, 7.57434, 7.680572], [-0.879273, 3.642776, 7.143118], [-2.638801, 5.321976, 6.606869], [-0.87657, 1.451053, 6.223526], [-2.636779, 3.026186, 5.119236], [-0.881435, 4.829507, 5.117694]]}, "relaxed_by_dft_angstrom": {"symbols": ["Co", "Co", "Co", "Co", "Co", "Co", "Co", "Co", "Co", "Co", "Co", "Co", "Co", "Co", "Co", "Co", "Co", "Co", "Co", "Co", "Co", "Co", "Co", "Co", "Co", "Co", "Co", "Co", "Co", "Co", "Co", "Co", "Co", "Rh", "Co", "Co", "Co", "Co", "Co", "Co", "Co", "Co", "Co", "Co", "Co", "Co", "Co", "Co", "Co", "Co", "Co", "Co", "Co", "Co", "Co", "Co", "Co", "Co", "Co", "Co", "Co", "Co", "Co", "Co", "Co", "Co", "Co", "Co", "Co", "Co", "Co", "Co", "Co", "Co", "Co", "Co", "Co", "Co", "Co", "Co", "Co", "Co", "Co", "Co", "Co", "Co", "Co", "Co", "Co", "Co", "Co", "Co", "Co", "Co", "Co", "Co"], "cell": [[3.5138, 5.555806, 0.0], [-7.0276, 5.555806, 0.0], [0.0, 1.111161, 18.178242]], "positions": [[-2.714789, 10.764276, 14.191968], [-0.852679, 6.952726, 14.619164], [-2.60759, 8.625887, 15.152032], [-4.380496, 4.682665, 15.672138], [-6.175954, 6.388075, 16.312002], [-0.865405, 8.060236, 16.817328], [-2.635616, 9.714705, 17.371279], [-4.39463, 5.822091, 17.913705], [-2.636566, 6.399953, 0.319139], [-0.878578, 8.067518, 0.869168], [-2.636644, 9.731318, 1.432254], [-0.879424, 5.825108, 1.931749], [-2.638102, 7.547288, 2.544235], [-0.879799, 9.183417, 3.093671], [-6.149853, 5.307766, 3.628143], [-0.881352, 7.002536, 4.014903], [-2.529353, 7.503922, 13.062392], [-0.826273, 9.282921, 13.087073], [-2.634012, 10.84099, 11.988213], [-0.853298, 6.969044, 11.561099], [-2.626676, 8.656571, 11.045048], [-4.385555, 4.732935, 10.514267], [-2.639559, 6.453943, 9.884925], [-0.874131, 8.097732, 9.384183], [-2.634497, 9.756208, 8.80664], [-4.393042, 5.841374, 8.31528], [-2.638014, 7.57196, 7.686692], [-0.880236, 9.197353, 7.142434], [-6.14958, 5.320589, 6.608621], [-0.88306, 7.007298, 6.221242], [-2.638242, 8.58139, 5.118034], [-4.395272, 4.828133, 5.117912], [0.867964, 5.245228, 14.197019], [-4.39268, 6.906712, 14.493706], [0.838357, 3.064343, 15.141449], [-4.421017, 10.226731, 15.708589], [0.882173, 6.406195, 16.318839], [-4.399981, 8.036669, 16.792566], [0.878024, 4.157113, 17.388542], [2.630451, 5.823051, 17.926548], [-6.149183, 6.394332, 0.317668], [-4.391627, 8.061246, 0.863013], [0.879673, 4.178544, 1.442032], [-4.393444, 5.821025, 1.923509], [0.87899, 1.991345, 2.54206], [-4.392867, 9.182431, 3.095893], [0.879151, 5.313399, 3.634044], [-4.395069, 6.99779, 4.014204], [-6.253058, 7.471963, 13.058738], [-4.421087, 9.250573, 13.045678], [0.867097, 5.274252, 11.978538], [-4.390029, 6.981821, 11.625406], [0.866319, 3.085823, 11.041399], [-4.395107, 10.265786, 10.513429], [-6.145667, 6.445952, 9.888209], [-4.39366, 8.087863, 9.395456], [0.876026, 4.197375, 8.803801], [2.637426, 5.839057, 8.317034], [0.878439, 2.014602, 7.68798], [-4.393686, 9.196476, 7.148036], [0.877999, 5.322726, 6.607212], [-4.394456, 7.007951, 6.221523], [0.878131, 3.028562, 5.121044], [2.636839, 4.8287, 5.120142], [-2.54233, 5.240248, 14.200744], [2.611286, 6.9188, 14.604427], [-2.618672, 3.069149, 15.145292], [-0.858496, 4.69387, 15.72283], [-2.611657, 6.402688, 16.323778], [-0.881575, 2.494093, 16.815853], [-2.633239, 4.167162, 17.378119], [-0.870661, 5.831238, 17.931309], [0.880472, 6.402128, 0.326997], [-0.879238, 2.510806, 0.870391], [-2.636071, 4.179861, 1.434856], [2.636612, 5.82327, 1.929512], [0.879421, 7.55074, 2.549462], [-0.87816, 3.628631, 3.0967], [-2.637579, 5.309428, 3.630572], [-0.87449, 1.444787, 4.016648], [0.875609, 7.440423, 13.091918], [-0.904997, 3.690958, 13.063828], [-2.628963, 5.305948, 11.991993], [2.604827, 6.949269, 11.559228], [-2.636077, 3.101711, 11.057664], [-0.886595, 4.719302, 10.506855], [0.874749, 6.441715, 9.865599], [-0.886323, 2.535549, 9.382084], [-2.638406, 4.200196, 8.805863], [-0.88453, 5.841462, 8.313391], [0.876193, 7.572587, 7.678861], [-0.880483, 3.642421, 7.142862], [-2.639048, 5.321954, 6.606014], [-0.876744, 1.451111, 6.223952], [-2.635826, 3.026271, 5.118692], [-0.880186, 4.831489, 5.118972]]}}, {"cell": "Σ5(310) tilt boundary with one Rh", "site": "in place of one Co, 0.1 Å from site 6, 12 neighbours at 2.41–2.76 Å and the next at 3.50, +0.8 µB", "energy_from_the_grain_eV": -0.154, "dft_version": "0.2.0", "k_mesh": [5, 4, 2], "energy_eV": -493902.32139056805, "stress_GPa": [[-0.6408, 0.0341, -0.0069], [0.0341, 0.1962, 0.0654], [-0.0069, 0.0654, -0.2207]], "total_site_moment_bohr_magnetons": 186.52, "start_made_by": "relaxation in the learned potential PET-OMat", "start_angstrom": {"symbols": ["Co", "Co", "Rh", "Co", "Co", "Co", "Co", "Co", "Co", "Co", "Co", "Co", "Co", "Co", "Co", "Co", "Co", "Co", "Co", "Co", "Co", "Co", "Co", "Co", "Co", "Co", "Co", "Co", "Co", "Co", "Co", "Co", "Co", "Co", "Co", "Co", "Co", "Co", "Co", "Co", "Co", "Co", "Co", "Co", "Co", "Co", "Co", "Co", "Co", "Co", "Co", "Co", "Co", "Co", "Co", "Co", "Co", "Co", "Co", "Co", "Co", "Co", "Co", "Co", "Co", "Co", "Co", "Co", "Co", "Co", "Co", "Co", "Co", "Co", "Co", "Co", "Co", "Co", "Co", "Co", "Co", "Co", "Co", "Co", "Co", "Co", "Co", "Co", "Co", "Co", "Co", "Co", "Co", "Co", "Co", "Co"], "cell": [[3.5138, 5.555806, 0.0], [-7.0276, 5.555806, 0.0], [0.0, 1.111161, 18.178242]], "positions": [[-2.665146, 10.887934, 14.185836], [-0.852064, 6.889984, 14.56172], [-2.634295, 8.633838, 15.093455], [-4.382066, 4.746479, 15.710488], [-6.151111, 6.432411, 16.321693], [-0.864617, 8.063917, 16.812355], [-2.63658, 9.754018, 17.41495], [-4.390316, 5.847303, 17.928768], [-2.633832, 6.415655, 0.318615], [-0.875692, 8.08081, 0.867361], [-2.637482, 9.752947, 1.446748], [-0.879752, 5.836205, 1.925916], [-2.6358, 7.56177, 2.541908], [-0.878178, 9.193551, 3.093701], [-6.149125, 5.323988, 3.641906], [-0.881364, 7.007518, 4.017198], [-2.63506, 7.385064, 13.02569], [-0.870337, 9.231428, 13.043982], [-2.633124, 10.825477, 11.979354], [-0.863212, 6.945411, 11.577909], [-2.634636, 8.636708, 11.041444], [-4.393079, 4.697311, 10.509597], [-2.636019, 6.431332, 9.890265], [-0.8769, 8.073661, 9.387072], [-2.635681, 9.73872, 8.806043], [-4.391731, 5.826582, 8.318252], [-2.635023, 7.557368, 7.689054], [-0.878965, 9.185586, 7.145446], [-6.148446, 5.311271, 6.607149], [-0.879941, 6.995107, 6.224521], [-2.63609, 8.582494, 5.124286], [-4.389587, 4.825612, 5.120273], [0.906644, 5.251276, 14.19641], [-4.417796, 6.910238, 14.565187], [0.898018, 3.072123, 15.136778], [-4.411173, 10.3056, 15.72654], [0.869739, 6.426183, 16.303888], [-4.404403, 8.061862, 16.813968], [0.873659, 4.178305, 17.377618], [2.627178, 5.851353, 17.931252], [-6.154076, 6.414523, 0.325826], [-4.397527, 8.080373, 0.868347], [0.875847, 4.190547, 1.440304], [-4.391793, 5.838877, 1.930778], [0.876686, 2.004354, 2.550004], [-4.393951, 9.192563, 3.096181], [0.873637, 5.321346, 3.63714], [-4.389616, 7.007965, 4.018535], [-6.159038, 7.469081, 13.082391], [-4.394258, 9.232791, 13.033819], [0.880409, 5.264595, 11.984522], [-4.409869, 6.947655, 11.579995], [0.877818, 3.077757, 11.041304], [-4.391834, 10.258376, 10.512679], [-6.152391, 6.428887, 9.877213], [-4.393189, 8.07592, 9.387006], [0.879682, 4.182899, 8.804427], [2.635809, 5.824203, 8.312515], [0.879682, 2.003226, 7.683805], [-4.391167, 9.185183, 7.142664], [0.874909, 5.310547, 6.609318], [-4.389659, 6.994894, 6.224995], [0.87667, 3.024262, 5.123806], [2.632263, 4.827762, 5.120378], [-2.639834, 5.250582, 14.196928], [2.630647, 6.975632, 14.602579], [-2.659286, 3.075105, 15.133357], [-0.871657, 4.687355, 15.674946], [-2.625621, 6.39009, 16.322484], [-0.883252, 2.513476, 16.801311], [-2.633288, 4.174338, 17.374591], [-0.875878, 5.838883, 17.918676], [0.87849, 6.412176, 0.322996], [-0.880448, 2.521474, 0.868186], [-2.634031, 4.192011, 1.434981], [2.632213, 5.836491, 1.938607], [0.876318, 7.560097, 2.546098], [-0.880632, 3.636468, 3.093304], [-2.635861, 5.321584, 3.632143], [-0.881618, 1.453542, 4.0205], [0.886983, 7.441008, 13.089826], [-0.880747, 3.695172, 13.089899], [-2.635034, 5.240294, 11.976252], [2.637414, 6.950869, 11.589086], [-2.632247, 3.062049, 11.046679], [-0.875863, 4.698855, 10.510151], [0.882935, 6.42603, 9.877597], [-0.878233, 2.517957, 9.385788], [-2.635411, 4.183703, 8.810517], [-0.879941, 5.826073, 8.319858], [0.876757, 7.558717, 7.686214], [-0.879513, 3.630086, 7.145564], [-2.636164, 5.309687, 6.613313], [-0.879195, 1.440882, 6.226268], [-2.636279, 3.023325, 5.123941], [-0.882425, 4.8258, 5.120331]]}, "relaxed_by_dft_angstrom": {"symbols": ["Co", "Co", "Rh", "Co", "Co", "Co", "Co", "Co", "Co", "Co", "Co", "Co", "Co", "Co", "Co", "Co", "Co", "Co", "Co", "Co", "Co", "Co", "Co", "Co", "Co", "Co", "Co", "Co", "Co", "Co", "Co", "Co", "Co", "Co", "Co", "Co", "Co", "Co", "Co", "Co", "Co", "Co", "Co", "Co", "Co", "Co", "Co", "Co", "Co", "Co", "Co", "Co", "Co", "Co", "Co", "Co", "Co", "Co", "Co", "Co", "Co", "Co", "Co", "Co", "Co", "Co", "Co", "Co", "Co", "Co", "Co", "Co", "Co", "Co", "Co", "Co", "Co", "Co", "Co", "Co", "Co", "Co", "Co", "Co", "Co", "Co", "Co", "Co", "Co", "Co", "Co", "Co", "Co", "Co", "Co", "Co"], "cell": [[3.5138, 5.555806, 0.0], [-7.0276, 5.555806, 0.0], [0.0, 1.111161, 18.178242]], "positions": [[-2.6633, 10.884076, 14.182077], [-0.854782, 6.892347, 14.566507], [-2.632296, 8.637727, 15.07671], [-4.381526, 4.737425, 15.696485], [-6.149048, 6.430171, 16.315891], [-0.873695, 8.064295, 16.812591], [-2.635958, 9.749263, 17.406453], [-4.390671, 5.844769, 17.925873], [-2.634693, 6.411226, 0.321933], [-0.876038, 8.077751, 0.868615], [-2.636817, 9.749578, 1.443977], [-0.878698, 5.833534, 1.92781], [-2.63489, 7.558088, 2.544599], [-0.878586, 9.190953, 3.096318], [-6.148759, 5.320266, 3.641067], [-0.880553, 7.005792, 4.018448], [-2.629904, 7.369375, 13.023801], [-0.874634, 9.244867, 13.051191], [-2.636617, 10.832776, 11.978318], [-0.859227, 6.948135, 11.575967], [-2.635561, 8.640234, 11.051495], [-4.395004, 4.700694, 10.51086], [-2.636482, 6.434606, 9.89242], [-0.879681, 8.076719, 9.388756], [-2.636492, 9.740372, 8.808713], [-4.391899, 5.828862, 8.31946], [-2.636273, 7.55843, 7.689176], [-0.880487, 9.187949, 7.14642], [-6.148264, 5.312141, 6.611272], [-0.881273, 6.997996, 6.225654], [-2.635803, 8.581831, 5.126287], [-4.389747, 4.827292, 5.121661], [0.901851, 5.252313, 14.195512], [-4.411597, 6.916825, 14.561439], [0.889824, 3.072288, 15.136168], [-4.409828, 10.295775, 15.708514], [0.870028, 6.425159, 16.306632], [-4.395963, 8.060011, 16.810837], [0.878363, 4.176588, 17.377474], [2.630163, 5.848368, 17.926291], [-6.151449, 6.412094, 0.324419], [-4.395033, 8.077725, 0.868865], [0.877198, 4.187848, 1.438313], [-4.392527, 5.835178, 1.93085], [0.87743, 2.001587, 2.550084], [-4.393582, 9.191422, 3.096644], [0.875711, 5.317144, 3.636799], [-4.389836, 7.006741, 4.018596], [-6.160238, 7.481341, 13.083028], [-4.389968, 9.238027, 13.041758], [0.879327, 5.265544, 11.982915], [-4.413424, 6.951378, 11.581768], [0.878242, 3.081188, 11.044531], [-4.392002, 10.260877, 10.510915], [-6.153399, 6.433271, 9.8782], [-4.391826, 8.078852, 9.389711], [0.879496, 4.184359, 8.80394], [2.634894, 5.827552, 8.31355], [0.87847, 2.004666, 7.684532], [-4.391844, 9.187705, 7.145208], [0.875651, 5.310994, 6.610757], [-4.391343, 6.99796, 6.225747], [0.877396, 3.025115, 5.124039], [2.633855, 4.828425, 5.122083], [-2.633809, 5.239904, 14.201725], [2.628758, 6.979831, 14.602456], [-2.651547, 3.070576, 15.13335], [-0.871037, 4.686951, 15.68129], [-2.62733, 6.392324, 16.317451], [-0.880857, 2.51109, 16.805578], [-2.63557, 4.17128, 17.374596], [-0.875998, 5.837273, 17.918646], [0.878326, 6.409623, 0.32385], [-0.879811, 2.521852, 0.868053], [-2.635002, 4.188558, 1.435333], [2.633434, 5.834447, 1.934072], [0.876988, 7.556557, 2.547755], [-0.879616, 3.634247, 3.095786], [-2.635321, 5.317636, 3.632928], [-0.880873, 1.45075, 4.018471], [0.883019, 7.442845, 13.089887], [-0.88347, 3.693189, 13.091801], [-2.635612, 5.237544, 11.97448], [2.637011, 6.954365, 11.590782], [-2.635153, 3.066212, 11.050639], [-0.876923, 4.700939, 10.5111], [0.882268, 6.429433, 9.877733], [-0.879369, 2.521785, 9.386115], [-2.637369, 4.184089, 8.810459], [-0.880973, 5.827398, 8.319809], [0.876341, 7.5598, 7.685203], [-0.88038, 3.631799, 7.145112], [-2.636323, 5.310414, 6.61464], [-0.880062, 1.443487, 6.224937], [-2.637115, 3.025486, 5.123128], [-0.882049, 4.82725, 5.121432]]}}, {"cell": "Σ5(310) tilt boundary with one Rh", "site": "interstitial, 15 neighbours at 2.30–2.92 Å and the next at 3.53, +0.8 µB", "energy_from_the_grain_eV": -0.149, "dft_version": "0.2.0", "k_mesh": [5, 4, 2], "energy_eV": -499033.79481438216, "stress_GPa": [[-2.6038, 0.0098, -0.0097], [0.0098, -2.002, -0.0147], [-0.0097, -0.0147, -1.9523]], "total_site_moment_bohr_magnetons": 187.92, "start_made_by": "relaxation in the learned potential PET-OMat", "start_angstrom": {"symbols": ["Co", "Co", "Co", "Co", "Co", "Co", "Co", "Co", "Co", "Co", "Co", "Co", "Co", "Co", "Co", "Co", "Co", "Co", "Co", "Co", "Co", "Co", "Co", "Co", "Co", "Co", "Co", "Co", "Co", "Co", "Co", "Co", "Co", "Co", "Co", "Co", "Co", "Co", "Co", "Co", "Co", "Co", "Co", "Co", "Co", "Co", "Co", "Co", "Co", "Co", "Co", "Co", "Co", "Co", "Co", "Co", "Co", "Co", "Co", "Co", "Co", "Co", "Co", "Co", "Co", "Co", "Co", "Co", "Co", "Co", "Co", "Co", "Co", "Co", "Co", "Co", "Co", "Co", "Co", "Co", "Co", "Co", "Co", "Co", "Co", "Co", "Co", "Co", "Co", "Co", "Co", "Co", "Co", "Co", "Co", "Co", "Rh"], "cell": [[3.5138, 5.555806, 0.0], [-7.0276, 5.555806, 0.0], [0.0, 1.111161, 18.178242]], "positions": [[-2.766141, 10.809404, 14.23623], [-0.803475, 6.947216, 14.632988], [-2.554828, 8.646726, 15.167536], [-4.325469, 4.79208, 15.628568], [-6.113962, 6.44403, 16.355983], [-0.808438, 8.127792, 16.800256], [-2.558585, 9.777597, 17.377414], [-4.332115, 5.876489, 17.914659], [-2.562944, 6.460582, 0.33637], [-0.820716, 8.12359, 0.87149], [-2.575535, 9.789957, 1.439469], [-0.823109, 5.881498, 1.944945], [-2.580951, 7.611033, 2.551172], [-0.822885, 9.242657, 3.087169], [-6.087873, 5.370936, 3.622018], [-0.826557, 7.061072, 4.00538], [-4.356356, 5.767494, 13.092612], [-2.650523, 7.474141, 13.086783], [-2.766427, 10.819618, 11.946429], [-0.803507, 6.958425, 11.546962], [-2.55486, 8.653662, 11.018918], [-4.32612, 4.794419, 10.564205], [-2.558933, 6.475316, 9.84294], [-0.807523, 8.141031, 9.382193], [-2.561883, 9.783712, 8.792016], [-4.331275, 5.86035, 8.313373], [-2.562008, 7.608277, 7.657297], [-0.817534, 9.233538, 7.128389], [-6.088511, 5.354684, 6.592319], [-0.819819, 7.049026, 6.194943], [-2.580727, 8.629179, 5.106001], [-4.338277, 4.872278, 5.107859], [0.931415, 5.249504, 14.216511], [-4.356284, 7.171008, 14.815011], [0.869586, 3.086305, 15.170811], [-4.399952, 10.247419, 15.779856], [0.934025, 6.445373, 16.333233], [-4.342936, 8.129082, 16.934141], [0.91754, 4.205673, 17.437315], [2.68026, 5.872177, 17.950853], [-6.109435, 6.447754, 0.352672], [-4.330221, 8.134311, 0.903737], [0.925595, 4.237992, 1.456539], [-4.332818, 5.883369, 1.922122], [0.930982, 2.054783, 2.549675], [-4.338022, 9.239259, 3.09955], [0.92689, 5.372204, 3.644055], [-4.340257, 7.053476, 4.012359], [-6.087073, 7.44935, 13.091667], [-4.364421, 9.24512, 13.089596], [0.933068, 5.25855, 11.971982], [-4.355392, 7.17902, 11.366155], [0.871011, 3.091309, 11.014394], [-4.402497, 10.247861, 10.415811], [-6.115672, 6.455254, 9.822927], [-4.344528, 8.141172, 9.245533], [0.916876, 4.212521, 8.730461], [2.678965, 5.851836, 8.268813], [0.919333, 2.039057, 7.634256], [-4.330684, 9.234171, 7.08339], [0.924726, 5.356767, 6.566634], [-4.328317, 7.036014, 6.215921], [0.930834, 3.07551, 5.109662], [2.698854, 4.88878, 5.096238], [-2.406083, 5.248248, 14.2303], [2.692111, 6.965123, 14.655938], [-2.54875, 3.079841, 15.162537], [-0.782656, 4.735122, 15.795719], [-2.561317, 6.462575, 16.337333], [-0.835122, 2.536249, 16.846524], [-2.592579, 4.223004, 17.371661], [-0.824027, 5.895108, 17.949679], [0.925514, 6.454744, 0.334241], [-0.841195, 2.566592, 0.882776], [-2.583555, 4.237885, 1.437872], [2.678608, 5.875561, 1.943056], [0.929002, 7.607915, 2.548278], [-0.830444, 3.685515, 3.092673], [-2.588626, 5.37319, 3.626656], [-0.824178, 1.50596, 4.004929], [1.012412, 7.362626, 13.092102], [-0.810414, 3.670113, 13.087576], [-2.406439, 5.259532, 11.951885], [2.691875, 6.975123, 11.523061], [-2.548229, 3.086244, 11.024629], [-0.778998, 4.734457, 10.401594], [0.933666, 6.454234, 9.84853], [-0.834371, 2.54422, 9.333676], [-2.587471, 4.230582, 8.801257], [-0.822723, 5.881498, 8.271046], [0.923447, 7.601103, 7.664043], [-0.843252, 3.674429, 7.112201], [-2.585242, 5.360787, 6.595253], [-0.841405, 1.487591, 6.200346], [-2.584589, 3.073251, 5.104358], [-0.839141, 4.877945, 5.103568], [-4.309152, 3.467761, 13.09365]]}, "relaxed_by_dft_angstrom": {"symbols": ["Co", "Co", "Co", "Co", "Co", "Co", "Co", "Co", "Co", "Co", "Co", "Co", "Co", "Co", "Co", "Co", "Co", "Co", "Co", "Co", "Co", "Co", "Co", "Co", "Co", "Co", "Co", "Co", "Co", "Co", "Co", "Co", "Co", "Co", "Co", "Co", "Co", "Co", "Co", "Co", "Co", "Co", "Co", "Co", "Co", "Co", "Co", "Co", "Co", "Co", "Co", "Co", "Co", "Co", "Co", "Co", "Co", "Co", "Co", "Co", "Co", "Co", "Co", "Co", "Co", "Co", "Co", "Co", "Co", "Co", "Co", "Co", "Co", "Co", "Co", "Co", "Co", "Co", "Co", "Co", "Co", "Co", "Co", "Co", "Co", "Co", "Co", "Co", "Co", "Co", "Co", "Co", "Co", "Co", "Co", "Co", "Rh"], "cell": [[3.5138, 5.555806, 0.0], [-7.0276, 5.555806, 0.0], [0.0, 1.111161, 18.178242]], "positions": [[-2.753232, 10.80269, 14.255745], [-0.793687, 6.957153, 14.628876], [-2.560754, 8.645327, 15.151317], [-4.330178, 4.77771, 15.630171], [-6.112945, 6.451906, 16.3489], [-0.805305, 8.126867, 16.81318], [-2.563826, 9.774311, 17.373024], [-4.333913, 5.879746, 17.911451], [-2.565524, 6.460986, 0.331832], [-0.820503, 8.12767, 0.867918], [-2.576592, 9.789893, 1.435833], [-0.824161, 5.883417, 1.941119], [-2.580477, 7.612507, 2.550408], [-0.823858, 9.24229, 3.09057], [-6.087086, 5.368881, 3.621311], [-0.830542, 7.061247, 4.006385], [-4.366619, 5.741548, 13.090389], [-2.649912, 7.410144, 13.091462], [-2.754216, 10.811767, 11.922505], [-0.791052, 6.961678, 11.555487], [-2.558836, 8.648514, 11.035533], [-4.329475, 4.778673, 10.559407], [-2.558454, 6.477795, 9.853744], [-0.805054, 8.135879, 9.367556], [-2.567845, 9.776926, 8.798745], [-4.332856, 5.861331, 8.317594], [-2.563661, 7.605747, 7.660993], [-0.818421, 9.237654, 7.129767], [-6.088658, 5.350022, 6.597842], [-0.819429, 7.053167, 6.198613], [-2.58023, 8.631192, 5.107704], [-4.336228, 4.876322, 5.108794], [0.942312, 5.268004, 14.221944], [-4.361953, 7.163154, 14.796912], [0.878898, 3.099325, 15.162676], [-4.397102, 10.243033, 15.77133], [0.935086, 6.452983, 16.336585], [-4.345648, 8.125927, 16.924474], [0.918554, 4.204969, 17.432442], [2.68248, 5.874348, 17.947758], [-6.107091, 6.449883, 0.350127], [-4.33068, 8.133622, 0.899762], [0.927976, 4.238797, 1.45446], [-4.333407, 5.882057, 1.922779], [0.933111, 2.056314, 2.551869], [-4.337713, 9.242251, 3.103098], [0.927545, 5.371784, 3.640832], [-4.338163, 7.056714, 4.011357], [-6.114448, 7.436692, 13.092636], [-4.408373, 9.242297, 13.091259], [0.943469, 5.272125, 11.966542], [-4.36145, 7.16859, 11.382258], [0.87866, 3.097926, 11.024651], [-4.403306, 10.23526, 10.422845], [-6.114918, 6.460329, 9.82807], [-4.348417, 8.128717, 9.249978], [0.916871, 4.207332, 8.734594], [2.680637, 5.851086, 8.270464], [0.920707, 2.035396, 7.631019], [-4.329172, 9.235238, 7.086448], [0.925734, 5.348649, 6.573309], [-4.326387, 7.039346, 6.214726], [0.932034, 3.077058, 5.105778], [2.699677, 4.896768, 5.097812], [-2.430623, 5.261836, 14.247571], [2.692288, 6.982425, 14.669077], [-2.552868, 3.086098, 15.155881], [-0.78288, 4.734379, 15.776003], [-2.561029, 6.469275, 16.327317], [-0.835036, 2.544987, 16.857706], [-2.58722, 4.226054, 17.373077], [-0.822335, 5.894789, 17.945103], [0.926899, 6.459619, 0.336603], [-0.83953, 2.570183, 0.886768], [-2.584166, 4.237834, 1.436301], [2.681191, 5.877997, 1.941685], [0.927495, 7.608682, 2.55483], [-0.829383, 3.687871, 3.096507], [-2.587998, 5.371475, 3.623094], [-0.821982, 1.509576, 4.004446], [1.043158, 7.377142, 13.092706], [-0.778212, 3.691232, 13.08834], [-2.430148, 5.26896, 11.933834], [2.690568, 6.988602, 11.514206], [-2.555533, 3.088105, 11.029111], [-0.778391, 4.72821, 10.419737], [0.933545, 6.456447, 9.846685], [-0.835005, 2.547071, 9.32183], [-2.58325, 4.22964, 8.801855], [-0.822559, 5.877222, 8.275026], [0.922711, 7.600603, 7.661972], [-0.845705, 3.675871, 7.107311], [-2.585002, 5.359671, 6.599309], [-0.846718, 1.492777, 6.201501], [-2.587085, 3.077776, 5.100892], [-0.840401, 4.884416, 5.104225], [-4.296525, 3.440159, 13.090231]]}}, {"cell": "clean Σ5(100) twist boundary", "dft_version": "0.2.0", "k_mesh": [4, 4, 2], "energy_eV": -513145.8008726877, "stress_GPa": [[2.1205, -0.0032, 0.052], [-0.0032, 2.1253, -0.1039], [0.052, -0.1039, 0.7762]], "total_site_moment_bohr_magnetons": 195.7, "start_made_by": "relaxation in the learned potential PET-OMat", "start_angstrom": {"symbols": ["Co", "Co", "Co", "Co", "Co", "Co", "Co", "Co", "Co", "Co", "Co", "Co", "Co", "Co", "Co", "Co", "Co", "Co", "Co", "Co", "Co", "Co", "Co", "Co", "Co", "Co", "Co", "Co", "Co", "Co", "Co", "Co", "Co", "Co", "Co", "Co", "Co", "Co", "Co", "Co", "Co", "Co", "Co", "Co", "Co", "Co", "Co", "Co", "Co", "Co", "Co", "Co", "Co", "Co", "Co", "Co", "Co", "Co", "Co", "Co", "Co", "Co", "Co", "Co", "Co", "Co", "Co", "Co", "Co", "Co", "Co", "Co", "Co", "Co", "Co", "Co", "Co", "Co", "Co", "Co", "Co", "Co", "Co", "Co", "Co", "Co", "Co", "Co", "Co", "Co", "Co", "Co", "Co", "Co", "Co", "Co", "Co", "Co", "Co", "Co"], "cell": [[7.453895, -2.484632, 0.0], [2.484632, 7.453895, 0.0], [0.041411, -0.082821, 18.012229]], "positions": [[7.555285, 2.411191, 14.566749], [2.457577, 2.412761, 14.564645], [2.53662, 4.83325, 14.547994], [4.999454, 2.428413, 14.39701], [7.508661, -0.006897, 14.579157], [8.761604, 3.664341, 16.238944], [3.777966, 3.635213, 16.248772], [6.243269, 1.19243, 16.242713], [1.264661, 1.160509, 16.253542], [1.291151, 3.660859, 16.351185], [2.486001, 7.464932, 0.010518], [7.440442, 0.000803, 0.009139], [7.444361, 2.511895, 0.010707], [2.500426, 2.479785, 0.010321], [2.503322, 4.995065, 0.011922], [1.223394, 1.243916, 1.786878], [1.245772, 3.738006, 1.681547], [8.720062, 3.747938, 1.788441], [3.739682, 3.717143, 1.787354], [6.204811, 1.275381, 1.787699], [2.422438, 2.496818, 3.469056], [2.486878, 4.914631, 3.468794], [2.488417, 7.46432, 3.637353], [7.458682, 0.075435, 3.467399], [7.521989, 2.493816, 3.467871], [2.769241, 5.7717, 12.472725], [7.165768, -0.792041, 12.474829], [6.664953, 2.788164, 12.49148], [8.703415, 1.23207, 12.642464], [3.291428, 2.215989, 12.460317], [6.980185, 1.015601, 10.80053], [1.482067, 2.015431, 10.790702], [8.460918, 2.968712, 10.796761], [2.963584, 3.974241, 10.785932], [7.464391, -2.47404, 10.688289], [8.698516, 1.25148, 9.016727], [3.215246, 2.239615, 9.018106], [2.741839, 5.705359, 9.016538], [7.203685, -0.715155, 9.016925], [6.733015, 2.747258, 9.015323], [2.964139, 3.974005, 7.240367], [4.972838, 2.495453, 7.345698], [6.980726, 1.01503, 7.238804], [1.48323, 2.018467, 7.239891], [8.462793, 2.970995, 7.239546], [7.170519, -0.787765, 5.558189], [6.658802, 2.782363, 5.558451], [8.699477, 1.253781, 5.389892], [3.285895, 2.209428, 5.559846], [2.773953, 5.778308, 5.559375], [2.586021, -0.073441, 14.566749], [7.426841, 4.897393, 14.564645], [5.021252, -0.136013, 14.547994], [2.514822, 7.397676, 14.39701], [5.024029, 4.962367, 14.579157], [3.792341, 1.17971, 16.238944], [6.262598, -1.33405, 16.248772], [3.758637, 6.161694, 16.242713], [6.233924, 3.645141, 16.253542], [6.260415, 6.145491, 16.351185], [4.970633, 2.495669, 0.010518], [4.95581, 4.970066, 0.009139], [2.475097, 0.027263, 0.010707], [7.469689, 4.964416, 0.010321], [4.987954, 0.025801, 0.011922], [6.192657, 3.728548, 1.786878], [6.215035, 6.222638, 1.681547], [3.750799, 1.263307, 1.788441], [6.224313, -1.25212, 1.787354], [3.720179, 6.244645, 1.787699], [7.391701, 4.98145, 3.469056], [4.97151, -0.054632, 3.468794], [4.973049, 2.495057, 3.637353], [4.97405, 5.044698, 3.467399], [2.552725, 0.009185, 3.467871], [5.253872, 0.802436, 12.472725], [4.681136, 4.177223, 12.474829], [1.69569, 0.303532, 12.49148], [3.734152, -1.252562, 12.642464], [8.260691, 4.700621, 12.460317], [4.495553, 5.984865, 10.80053], [6.451331, 4.500063, 10.790702], [3.491655, 0.48408, 10.796761], [5.448216, -0.995022, 10.785932], [4.979759, 2.495223, 10.688289], [3.729253, -1.233151, 9.016727], [8.184509, 4.724247, 9.018106], [5.226471, 0.736095, 9.016538], [4.719053, 4.254109, 9.016925], [1.763752, 0.262626, 9.015323], [5.448771, -0.995259, 7.240367], [7.45747, -2.473811, 7.345698], [4.496095, 5.984294, 7.238804], [6.452494, 4.503098, 7.239891], [3.49353, 0.486364, 7.239546], [4.685887, 4.181498, 5.558189], [1.689539, 0.297731, 5.558451], [3.730213, -1.230851, 5.389892], [8.255159, 4.69406, 5.559846], [5.258585, 0.809045, 5.559375]]}, "relaxed_by_dft_angstrom": {"symbols": ["Co", "Co", "Co", "Co", "Co", "Co", "Co", "Co", "Co", "Co", "Co", "Co", "Co", "Co", "Co", "Co", "Co", "Co", "Co", "Co", "Co", "Co", "Co", "Co", "Co", "Co", "Co", "Co", "Co", "Co", "Co", "Co", "Co", "Co", "Co", "Co", "Co", "Co", "Co", "Co", "Co", "Co", "Co", "Co", "Co", "Co", "Co", "Co", "Co", "Co", "Co", "Co", "Co", "Co", "Co", "Co", "Co", "Co", "Co", "Co", "Co", "Co", "Co", "Co", "Co", "Co", "Co", "Co", "Co", "Co", "Co", "Co", "Co", "Co", "Co", "Co", "Co", "Co", "Co", "Co", "Co", "Co", "Co", "Co", "Co", "Co", "Co", "Co", "Co", "Co", "Co", "Co", "Co", "Co", "Co", "Co", "Co", "Co", "Co", "Co"], "cell": [[7.453895, -2.484632, 0.0], [2.484632, 7.453895, 0.0], [0.041411, -0.082821, 18.012229]], "positions": [[7.574829, 2.418711, 14.557733], [2.432145, 2.408647, 14.555177], [2.541164, 4.8124, 14.54188], [4.997622, 2.438359, 14.390403], [7.501468, 0.018266, 14.568661], [8.760157, 3.667073, 16.238679], [3.775393, 3.638, 16.252567], [6.242209, 1.196888, 16.241998], [1.262055, 1.164891, 16.256473], [1.288668, 3.663792, 16.35432], [2.48478, 7.466717, 0.010639], [7.432556, 0.006865, 0.010212], [7.447611, 2.520779, 0.010316], [2.496038, 2.474037, 0.010935], [2.510206, 4.99364, 0.011153], [1.222444, 1.245851, 1.785334], [1.245297, 3.739597, 1.678866], [8.720533, 3.748169, 1.787261], [3.738557, 3.717602, 1.785328], [6.205424, 1.27712, 1.787202], [2.399749, 2.491655, 3.476951], [2.492056, 4.89271, 3.477289], [2.486952, 7.46588, 3.64385], [7.45224, 0.099365, 3.477366], [7.544876, 2.500732, 3.477572], [2.786984, 5.782823, 12.481741], [7.147217, -0.809918, 12.484297], [6.650999, 2.804309, 12.497594], [8.710272, 1.224636, 12.649071], [3.307243, 2.195138, 12.470813], [6.981502, 1.012804, 10.800795], [1.482753, 2.0117, 10.786907], [8.463848, 2.965188, 10.797476], [2.965526, 3.969527, 10.783001], [7.465246, -2.477787, 10.685154], [8.699212, 1.249433, 9.016606], [3.215365, 2.22967, 9.017033], [2.750897, 5.702629, 9.016929], [7.196454, -0.715217, 9.016311], [6.736006, 2.75362, 9.016092], [2.965117, 3.972084, 7.241911], [4.973826, 2.494118, 7.348379], [6.981194, 1.015268, 7.239984], [1.482923, 2.017292, 7.241917], [8.464552, 2.970443, 7.240043], [7.152775, -0.802818, 5.550295], [6.644372, 2.799658, 5.549956], [8.699845, 1.251672, 5.383395], [3.301175, 2.189917, 5.549879], [2.793218, 5.792469, 5.549673], [2.605566, -0.06592, 14.557733], [7.401409, 4.893279, 14.555177], [5.025795, -0.156864, 14.54188], [2.51299, 7.407622, 14.390403], [5.016837, 4.987529, 14.568661], [3.790894, 1.182442, 16.238679], [6.260024, -1.331263, 16.252567], [3.757577, 6.166151, 16.241998], [6.231318, 3.649522, 16.256473], [6.257931, 6.148423, 16.35432], [4.969412, 2.497453, 0.010639], [4.947925, 4.976129, 0.010212], [2.478348, 0.036147, 0.010316], [7.465301, 4.958669, 0.010935], [4.994838, 0.024376, 0.011153], [6.191707, 3.730483, 1.785334], [6.21456, 6.224229, 1.678866], [3.751269, 1.263538, 1.787261], [6.223189, -1.251661, 1.785328], [3.720792, 6.246383, 1.787202], [7.369012, 4.976286, 3.476951], [4.976688, -0.076554, 3.477289], [4.971583, 2.496616, 3.64385], [4.967609, 5.068629, 3.477366], [2.575613, 0.016101, 3.477572], [5.271616, 0.813559, 12.481741], [4.662586, 4.159346, 12.484297], [1.681735, 0.319677, 12.497594], [3.741009, -1.259995, 12.649071], [8.276506, 4.679769, 12.470813], [4.49687, 5.982068, 10.800795], [6.452016, 4.496331, 10.786907], [3.494584, 0.480557, 10.797476], [5.450158, -0.999736, 10.783001], [4.980614, 2.491477, 10.685154], [3.729948, -1.235199, 9.016606], [8.184628, 4.714302, 9.017033], [5.235528, 0.733366, 9.016929], [4.711823, 4.254047, 9.016311], [1.766742, 0.268989, 9.016092], [5.449749, -0.99718, 7.241911], [7.458458, -2.475146, 7.348379], [4.496562, 5.984532, 7.239984], [6.452186, 4.501924, 7.241917], [3.495288, 0.485811, 7.240043], [4.668143, 4.166445, 5.550295], [1.675108, 0.315026, 5.549956], [3.730581, -1.232959, 5.383395], [8.270438, 4.674549, 5.549879], [5.27785, 0.823206, 5.549673]]}}, {"cell": "Σ5(100) twist boundary with one Rh", "site": "in place of one Co, with the grains slid, 12 neighbours at 2.56–2.61 Å and the next at 3.44, +0.9 µB", "energy_from_the_grain_eV": -0.383, "dft_version": "0.2.0", "k_mesh": [4, 4, 2], "energy_eV": -514429.7502178267, "stress_GPa": [[1.6046, -0.0036, 0.0527], [-0.0036, 1.6121, -0.0918], [0.0527, -0.0918, 0.2019]], "total_site_moment_bohr_magnetons": 194.62, "start_made_by": "relaxation in the learned potential PET-OMat", "start_angstrom": {"symbols": ["Co", "Co", "Co", "Co", "Co", "Co", "Co", "Co", "Co", "Co", "Co", "Co", "Co", "Co", "Co", "Co", "Co", "Co", "Co", "Co", "Co", "Co", "Co", "Co", "Co", "Co", "Co", "Co", "Co", "Co", "Co", "Co", "Co", "Co", "Co", "Co", "Co", "Co", "Co", "Co", "Co", "Co", "Co", "Co", "Co", "Co", "Co", "Co", "Co", "Co", "Co", "Co", "Co", "Co", "Co", "Co", "Co", "Co", "Co", "Co", "Co", "Co", "Co", "Co", "Co", "Co", "Co", "Co", "Co", "Co", "Co", "Co", "Co", "Co", "Co", "Co", "Co", "Co", "Co", "Co", "Co", "Co", "Co", "Co", "Co", "Co", "Co", "Co", "Co", "Co", "Co", "Co", "Co", "Co", "Co", "Co", "Co", "Co", "Co", "Rh"], "cell": [[7.453895, -2.484632, 0.0], [2.484632, 7.453895, 0.0], [0.041411, -0.082821, 18.012229]], "positions": [[7.032588, 2.10869, 14.542544], [1.995382, 2.17929, 14.393273], [2.0518, 4.696168, 14.578809], [4.577191, 2.175597, 14.563902], [6.924827, -0.291491, 14.559352], [8.231827, 3.434414, 16.242031], [3.253538, 3.400867, 16.258801], [5.766218, 0.935846, 16.353906], [0.811857, 0.93987, 16.242509], [0.796909, 3.392849, 16.254421], [1.982139, 7.238036, 0.005796], [6.967288, -0.242512, 0.012341], [6.980935, 2.273459, 0.012437], [1.988004, 2.244538, 0.008334], [1.984052, 4.725613, 0.003053], [0.771894, 1.013783, 1.777501], [0.764827, 3.474234, 1.776955], [8.202068, 3.515324, 1.777392], [3.212304, 3.489095, 1.774438], [5.721936, 1.009918, 1.693053], [1.970254, 2.244765, 3.640146], [2.007168, 4.769598, 3.473829], [2.050862, 7.212407, 3.472735], [6.918187, -0.22526, 3.454287], [7.000404, 2.217876, 3.454517], [3.253708, 5.966678, 12.660832], [7.742887, -0.531942, 12.47762], [7.223998, 3.057463, 12.485943], [9.1565, 1.440293, 12.491352], [3.697919, 2.521743, 12.510758], [7.435127, 1.24223, 10.7959], [1.996706, 2.247298, 10.698754], [8.969618, 3.251799, 10.815985], [3.469491, 4.250721, 10.802516], [7.962676, -2.250347, 10.807972], [9.191109, 1.525477, 9.033715], [3.745467, 2.494838, 9.030042], [3.239098, 5.973763, 9.034535], [7.682135, -0.490952, 9.033467], [7.216587, 2.98709, 9.033277], [3.458341, 4.259911, 7.256205], [5.475581, 2.742952, 7.278313], [7.452822, 1.250493, 7.277722], [1.989479, 2.250324, 7.361574], [8.971738, 3.266957, 7.253798], [7.782139, -0.561601, 5.551958], [7.258272, 3.109595, 5.549994], [9.130928, 1.46397, 5.555385], [3.648045, 2.546668, 5.547292], [3.251714, 5.993523, 5.382031], [2.064217, -0.375772, 14.543126], [6.964337, 4.663904, 14.393092], [4.536958, -0.272565, 14.577895], [2.092122, 7.1461, 14.564509], [4.441072, 4.676739, 14.559805], [3.264652, 0.949606, 16.243323], [5.73806, -1.566209, 16.259845], [3.281826, 5.905266, 16.350768], [5.780931, 3.422409, 16.24352], [5.768415, 5.877529, 16.253712], [4.465761, 2.267095, 0.011625], [4.481686, 4.725013, 0.006562], [2.013439, -0.212084, 0.006903], [6.957202, 4.729065, 0.008476], [4.470444, -0.244716, 0.009191], [5.739435, 3.508197, 1.779846], [5.724564, 5.957516, 1.7748], [3.223347, 1.029657, 1.779927], [5.698532, -1.489928, 1.776771], [3.237016, 5.978997, 1.67829], [6.940058, 4.728859, 3.639757], [4.470925, -0.21958, 3.451003], [4.51462, 2.266036, 3.451147], [4.412716, 4.766296, 3.476359], [2.010352, -0.286583, 3.476724], [5.738178, 0.997771, 12.657819], [5.258847, 4.436609, 12.478008], [2.256603, 0.573652, 12.487019], [4.18878, -1.04389, 12.490275], [8.666527, 5.007089, 12.51152], [4.949753, 6.211322, 10.800485], [6.96608, 4.731929, 10.698613], [3.999744, 0.766908, 10.811487], [5.954498, -0.719235, 10.798327], [5.477539, 2.719697, 10.803361], [4.219054, -0.96553, 9.032767], [8.720966, 4.97642, 9.031186], [5.723765, 1.004389, 9.033312], [5.191477, 4.481269, 9.034476], [2.244452, 0.495996, 9.034295], [5.959339, -0.730148, 7.277222], [7.976379, -2.247118, 7.256982], [4.947519, 6.202923, 7.25661], [6.958738, 4.735053, 7.360756], [3.981579, 0.765315, 7.274907], [5.241204, 4.407523, 5.555702], [2.286358, 0.569208, 5.555241], [4.15791, -1.077156, 5.549907], [8.673123, 5.030744, 5.550604], [5.73655, 1.022347, 5.36979]]}, "relaxed_by_dft_angstrom": {"symbols": ["Co", "Co", "Co", "Co", "Co", "Co", "Co", "Co", "Co", "Co", "Co", "Co", "Co", "Co", "Co", "Co", "Co", "Co", "Co", "Co", "Co", "Co", "Co", "Co", "Co", "Co", "Co", "Co", "Co", "Co", "Co", "Co", "Co", "Co", "Co", "Co", "Co", "Co", "Co", "Co", "Co", "Co", "Co", "Co", "Co", "Co", "Co", "Co", "Co", "Co", "Co", "Co", "Co", "Co", "Co", "Co", "Co", "Co", "Co", "Co", "Co", "Co", "Co", "Co", "Co", "Co", "Co", "Co", "Co", "Co", "Co", "Co", "Co", "Co", "Co", "Co", "Co", "Co", "Co", "Co", "Co", "Co", "Co", "Co", "Co", "Co", "Co", "Co", "Co", "Co", "Co", "Co", "Co", "Co", "Co", "Co", "Co", "Co", "Co", "Rh"], "cell": [[7.453895, -2.484632, 0.0], [2.484632, 7.453895, 0.0], [0.041411, -0.082821, 18.012229]], "positions": [[7.017737, 2.0899, 14.548176], [2.016367, 2.191692, 14.393861], [2.03953, 4.741133, 14.576015], [4.594148, 2.178799, 14.564681], [6.912481, -0.316772, 14.562814], [8.233696, 3.439193, 16.243621], [3.254293, 3.407068, 16.256654], [5.764566, 0.938182, 16.354781], [0.812652, 0.94141, 16.242157], [0.797015, 3.3969, 16.254881], [1.987672, 7.247068, 0.005058], [6.971501, -0.24962, 0.011359], [6.984537, 2.267383, 0.012028], [1.992348, 2.256775, 0.007025], [1.972343, 4.73851, 0.00453], [0.776309, 1.016303, 1.775342], [0.766738, 3.478528, 1.774151], [8.203693, 3.523896, 1.777594], [3.211073, 3.496303, 1.775544], [5.720634, 1.014952, 1.686816], [1.992714, 2.252432, 3.641293], [1.988171, 4.820687, 3.4787], [2.076124, 7.23356, 3.479575], [6.903383, -0.239429, 3.440669], [6.975335, 2.19286, 3.443601], [3.242761, 5.949489, 12.659922], [7.77463, -0.536884, 12.476836], [7.252727, 3.047417, 12.484558], [9.133758, 1.430835, 12.494749], [3.671001, 2.550073, 12.503681], [7.437543, 1.237218, 10.793521], [1.996007, 2.244067, 10.70099], [8.967458, 3.24856, 10.814997], [3.467937, 4.248106, 10.803988], [7.964084, -2.252927, 10.809241], [9.189319, 1.521591, 9.035621], [3.747871, 2.504765, 9.030882], [3.231023, 5.969226, 9.030558], [7.688544, -0.503649, 9.032705], [7.22075, 2.972464, 9.032098], [3.466939, 4.254424, 7.253948], [5.47823, 2.735391, 7.276348], [7.449914, 1.240359, 7.276529], [1.988945, 2.245568, 7.356925], [8.968887, 3.251246, 7.253576], [7.787676, -0.559184, 5.548248], [7.275678, 3.076198, 5.552037], [9.130982, 1.44251, 5.556442], [3.643978, 2.56194, 5.551549], [3.235236, 5.975793, 5.382558], [2.048072, -0.394069, 14.548766], [6.985566, 4.676103, 14.39378], [4.523778, -0.227403, 14.57545], [2.10865, 7.147825, 14.565201], [4.428574, 4.652783, 14.563282], [3.265884, 0.95472, 16.244447], [5.738747, -1.560676, 16.257479], [3.280078, 5.907449, 16.351426], [5.782175, 3.424582, 16.242784], [5.76783, 5.881657, 16.254215], [4.469905, 2.278383, 0.010723], [4.484421, 4.720069, 0.005635], [2.014768, -0.219798, 0.006324], [6.961568, 4.741194, 0.007168], [4.456532, -0.233378, 0.010366], [5.741441, 3.51277, 1.775872], [5.723825, 5.958711, 1.773884], [3.222488, 1.035313, 1.777152], [5.69993, -1.485333, 1.77577], [3.236015, 5.984104, 1.681027], [6.961546, 4.737455, 3.641547], [4.467724, -0.169161, 3.443324], [4.540387, 2.269299, 3.445278], [4.398654, 4.735078, 3.4756], [2.001015, -0.310998, 3.476966], [5.727325, 0.980162, 12.658135], [5.290375, 4.431257, 12.478937], [2.284804, 0.563261, 12.487006], [4.165682, -1.053544, 12.492507], [8.639965, 5.035977, 12.5059], [4.950814, 6.205647, 10.798112], [6.965241, 4.728798, 10.701007], [3.996267, 0.762983, 10.810465], [5.953499, -0.723048, 10.799443], [5.478494, 2.718268, 10.804676], [4.212939, -0.967285, 9.031877], [8.721245, 4.982221, 9.03488], [5.715389, 0.999728, 9.035224], [5.199684, 4.472629, 9.036659], [2.24456, 0.483664, 9.03626], [5.955604, -0.731451, 7.274546], [7.96643, -2.249803, 7.25621], [4.949188, 6.205745, 7.256338], [6.958187, 4.730422, 7.357106], [3.983161, 0.762877, 7.274137], [5.277121, 4.417092, 5.556687], [2.299298, 0.564663, 5.560054], [4.154882, -1.067367, 5.548615], [8.639689, 5.0389, 5.559443], [5.717847, 1.005068, 5.399827]]}}, {"cell": "Σ5(100) twist boundary with one Rh", "site": "in place of one Co, 0.1 Å from site 6, with like sites only 2.45 Å apart, 12 neighbours at 2.46–2.57 Å and the next at 3.46, +0.8 µB", "energy_from_the_grain_eV": -0.136, "dft_version": "0.2.0", "k_mesh": [4, 4, 2], "energy_eV": -514429.4996013934, "stress_GPa": [[1.3791, -0.0086, 0.0246], [-0.0086, 1.3516, 0.0614], [0.0246, 0.0614, 0.0449]], "total_site_moment_bohr_magnetons": 194.61, "start_made_by": "relaxation in the learned potential PET-OMat", "start_angstrom": {"symbols": ["Co", "Co", "Co", "Co", "Co", "Co", "Co", "Co", "Co", "Co", "Co", "Co", "Co", "Co", "Co", "Co", "Co", "Co", "Co", "Co", "Co", "Co", "Co", "Co", "Co", "Co", "Co", "Co", "Co", "Co", "Co", "Co", "Co", "Co", "Co", "Co", "Co", "Co", "Co", "Co", "Co", "Co", "Co", "Co", "Co", "Co", "Co", "Co", "Co", "Co", "Co", "Co", "Co", "Co", "Co", "Rh", "Co", "Co", "Co", "Co", "Co", "Co", "Co", "Co", "Co", "Co", "Co", "Co", "Co", "Co", "Co", "Co", "Co", "Co", "Co", "Co", "Co", "Co", "Co", "Co", "Co", "Co", "Co", "Co", "Co", "Co", "Co", "Co", "Co", "Co", "Co", "Co", "Co", "Co", "Co", "Co", "Co", "Co", "Co", "Co"], "cell": [[7.453895, -2.484632, 0.0], [2.484632, 7.453895, 0.0], [0.041411, -0.082821, 18.012229]], "positions": [[7.577776, 2.368195, 14.56492], [2.401014, 2.402938, 14.51171], [2.543891, 4.800084, 14.531094], [5.033627, 2.450811, 14.357265], [7.504154, -0.017678, 14.571356], [8.751309, 3.627874, 16.243345], [3.770654, 3.654058, 16.260674], [6.290166, 1.14489, 16.254398], [1.221575, 1.135903, 16.261493], [1.305084, 3.628854, 16.362392], [2.471613, 7.433055, 0.026059], [7.433677, -0.029712, 0.027873], [7.455325, 2.475814, 0.028449], [2.481801, 2.454428, 0.048471], [2.506537, 4.96526, 0.029675], [1.217814, 1.208955, 1.793269], [1.247475, 3.707183, 1.703924], [8.715896, 3.710792, 1.816063], [3.732858, 3.68382, 1.804211], [6.203292, 1.236946, 1.803826], [2.393988, 2.446707, 3.495474], [2.494152, 4.858026, 3.505574], [2.479794, 7.445899, 3.658328], [7.456497, 0.061408, 3.482132], [7.533658, 2.456043, 3.486387], [2.796977, 5.825063, 12.486226], [7.153145, -0.760349, 12.464783], [6.671574, 2.853173, 12.503102], [8.707935, 1.260449, 12.639286], [3.311965, 2.247175, 12.448133], [6.985785, 1.06104, 10.79841], [1.487788, 2.061108, 10.771605], [8.472955, 3.014153, 10.802089], [2.970679, 4.018135, 10.777123], [7.473116, -2.432908, 10.683807], [8.702959, 1.29809, 9.016977], [3.223941, 2.275244, 9.017934], [2.755836, 5.748111, 9.017152], [7.200082, -0.66929, 9.016441], [6.745176, 2.798842, 9.01662], [2.969576, 4.018211, 7.250942], [4.986068, 2.536175, 7.352988], [6.985236, 1.061712, 7.241598], [1.488826, 2.061717, 7.254518], [8.469703, 3.014064, 7.236962], [7.158078, -0.763999, 5.569077], [6.651535, 2.854721, 5.546707], [8.699049, 1.27854, 5.394873], [3.309052, 2.244093, 5.568614], [2.800486, 5.832957, 5.553267], [2.549471, -0.145846, 14.523688], [7.374323, 4.808749, 14.54347], [5.064952, -0.257738, 14.477923], [2.480961, 7.404398, 14.388972], [5.012474, 4.947699, 14.577924], [3.793664, 1.141066, 16.208097], [6.239398, -1.376324, 16.267191], [3.744691, 6.143515, 16.254099], [6.224537, 3.592688, 16.285083], [6.253705, 6.06517, 16.35559], [4.983826, 2.473647, 0.052125], [4.942822, 4.94176, 0.031489], [2.459971, -0.016261, 0.042454], [7.457682, 4.91075, 0.0294], [5.007802, -0.037868, 0.048709], [6.190906, 3.692574, 1.8002], [6.215774, 6.184112, 1.69815], [3.748521, 1.224649, 1.805639], [6.218947, -1.292726, 1.807631], [3.710408, 6.210302, 1.807046], [7.360636, 4.932413, 3.502619], [4.978375, -0.110338, 3.499094], [4.963495, 2.476161, 3.652732], [4.969173, 5.034183, 3.481067], [2.565709, -0.025742, 3.480462], [5.270612, 0.852723, 12.473582], [4.670738, 4.198618, 12.469217], [1.683073, 0.379835, 12.489799], [3.730223, -1.239826, 12.6316], [8.280732, 4.742913, 12.460115], [4.498098, 6.027394, 10.795609], [6.458911, 4.537294, 10.776757], [3.497105, 0.524113, 10.797248], [5.451866, -0.953109, 10.773232], [4.993217, 2.53598, 10.684318], [3.732529, -1.189153, 9.017171], [8.192527, 4.758924, 9.016762], [5.239739, 0.779298, 9.017642], [4.716697, 4.298622, 9.016854], [1.773743, 0.314415, 9.017028], [5.452355, -0.95006, 7.251254], [7.470882, -2.431963, 7.353749], [4.50116, 6.031099, 7.24125], [6.457386, 4.545999, 7.254082], [3.500029, 0.530657, 7.237925], [4.674396, 4.204919, 5.567038], [1.682886, 0.370578, 5.544637], [3.72837, -1.203055, 5.393872], [8.278297, 4.728826, 5.572155], [5.285245, 0.862932, 5.549677]]}, "relaxed_by_dft_angstrom": {"symbols": ["Co", "Co", "Co", "Co", "Co", "Co", "Co", "Co", "Co", "Co", "Co", "Co", "Co", "Co", "Co", "Co", "Co", "Co", "Co", "Co", "Co", "Co", "Co", "Co", "Co", "Co", "Co", "Co", "Co", "Co", "Co", "Co", "Co", "Co", "Co", "Co", "Co", "Co", "Co", "Co", "Co", "Co", "Co", "Co", "Co", "Co", "Co", "Co", "Co", "Co", "Co", "Co", "Co", "Co", "Co", "Rh", "Co", "Co", "Co", "Co", "Co", "Co", "Co", "Co", "Co", "Co", "Co", "Co", "Co", "Co", "Co", "Co", "Co", "Co", "Co", "Co", "Co", "Co", "Co", "Co", "Co", "Co", "Co", "Co", "Co", "Co", "Co", "Co", "Co", "Co", "Co", "Co", "Co", "Co", "Co", "Co", "Co", "Co", "Co", "Co"], "cell": [[7.453895, -2.484632, 0.0], [2.484632, 7.453895, 0.0], [0.041411, -0.082821, 18.012229]], "positions": [[7.576438, 2.368291, 14.569245], [2.408727, 2.397061, 14.519199], [2.542969, 4.808296, 14.533769], [5.026872, 2.447742, 14.35585], [7.502582, -0.020285, 14.576142], [8.752243, 3.633882, 16.242048], [3.77377, 3.655484, 16.258682], [6.287939, 1.152374, 16.252984], [1.224204, 1.141185, 16.263457], [1.304888, 3.634963, 16.362395], [2.472442, 7.440571, 0.025444], [7.435799, -0.022783, 0.028064], [7.455953, 2.480355, 0.028591], [2.485168, 2.457196, 0.044409], [2.505535, 4.970438, 0.030545], [1.218319, 1.217088, 1.79426], [1.247292, 3.713093, 1.703485], [8.717238, 3.719087, 1.815744], [3.733998, 3.691324, 1.805077], [6.204339, 1.245944, 1.803114], [2.397775, 2.454735, 3.495384], [2.495007, 4.871032, 3.501277], [2.484232, 7.454596, 3.661542], [7.4548, 0.067801, 3.483485], [7.53242, 2.464688, 3.485159], [2.79348, 5.818263, 12.482002], [7.150991, -0.76063, 12.46901], [6.674664, 2.851858, 12.50361], [8.707574, 1.254083, 12.637959], [3.309176, 2.251992, 12.447118], [6.983377, 1.056117, 10.799674], [1.485669, 2.054083, 10.772337], [8.471689, 3.009724, 10.801265], [2.969914, 4.012416, 10.775591], [7.472387, -2.438724, 10.682392], [8.70239, 1.28973, 9.016751], [3.226041, 2.269628, 9.017899], [2.754183, 5.74325, 9.016752], [7.201017, -0.67644, 9.01643], [6.744228, 2.790597, 9.015982], [2.969595, 4.009788, 7.252182], [4.984322, 2.529548, 7.351023], [6.984364, 1.053377, 7.241979], [1.488511, 2.053552, 7.25502], [8.469343, 3.007455, 7.237993], [7.160844, -0.767155, 5.568285], [6.654582, 2.843184, 5.551952], [8.700847, 1.27069, 5.394356], [3.305665, 2.239867, 5.570871], [2.794608, 5.821863, 5.558697], [2.53841, -0.147652, 14.532287], [7.380261, 4.81352, 14.543288], [5.059104, -0.23816, 14.491256], [2.483691, 7.401753, 14.388673], [5.013204, 4.945637, 14.578898], [3.795209, 1.14495, 16.199598], [6.241093, -1.372042, 16.265107], [3.742255, 6.144042, 16.255719], [6.229392, 3.600343, 16.282024], [6.253645, 6.072724, 16.35521], [4.980645, 2.478916, 0.048647], [4.94545, 4.945756, 0.03065], [2.464295, -0.00946, 0.036169], [7.460274, 4.918485, 0.029231], [5.003042, -0.027735, 0.04555], [6.192274, 3.701877, 1.798207], [6.215276, 6.191548, 1.697919], [3.749221, 1.233744, 1.812451], [6.219652, -1.282852, 1.807496], [3.713004, 6.216273, 1.805409], [7.366334, 4.94148, 3.499709], [4.976193, -0.096563, 3.494314], [4.969045, 2.485171, 3.656105], [4.971114, 5.037497, 3.480972], [2.560242, -0.020408, 3.478117], [5.264757, 0.843879, 12.468569], [4.67398, 4.200834, 12.468528], [1.68518, 0.373849, 12.488398], [3.729676, -1.241411, 12.632723], [8.279077, 4.742253, 12.456853], [4.498087, 6.022402, 10.795089], [6.458331, 4.533558, 10.774106], [3.495799, 0.521145, 10.798547], [5.452158, -0.958203, 10.771721], [4.99218, 2.531629, 10.685227], [3.732482, -1.195789, 9.016001], [8.194563, 4.753857, 9.016557], [5.237906, 0.775121, 9.017333], [4.718091, 4.291461, 9.016225], [1.773103, 0.306598, 9.015116], [5.452931, -0.958108, 7.251482], [7.468804, -2.438823, 7.351538], [4.500779, 6.022839, 7.241094], [6.457107, 4.538181, 7.253984], [3.499953, 0.523445, 7.237335], [4.675097, 4.203009, 5.566486], [1.68747, 0.359411, 5.549432], [3.730557, -1.212455, 5.391334], [8.273744, 4.725003, 5.573088], [5.279642, 0.850946, 5.55477]]}}], "run_times": ["r²SCAN equation of state in the DFT code (1 atoms): 20 s on 16 vCPUs (Intel Xeon).", "vibrations with the learned potential PET-OMat (108 atoms): 93 s on 16 vCPUs (AMD EPYC).", "search for sites, and vibrations, with the learned potential PET-OMat, 4 runs (88 to 108 atoms): 113 to 248 s each on 16 vCPUs (AMD EPYC, Intel Xeon).", "r²SCAN relaxation, 2 runs (108 atoms): 507 to 729 s each on 16 vCPUs (AMD EPYC).", "search for the boundary's structure with the learned potential PET-OMat, 3 runs (88 to 100 atoms): 51 to 63 s each on 16 vCPUs (AMD EPYC).", "r²SCAN relaxation, 12 runs (88 to 100 atoms): 666 to 4,982 s each on 60 vCPUs (AMD EPYC, Intel Xeon)."]}